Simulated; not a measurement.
{"material": "V in Ni at 850 K", "family": "solutes at the grain boundaries of a chip's metals", "design": {"metal": "Ni", "solute": "V", "kelvin": 850}, "subject": "A solute's segregation to high-angle grain boundaries of a metal", "method": "The DFT code: r²SCAN with PAW at 420 eV and Gaussian smearing of 0.2 eV, extrapolated to none, with spin where the host is Ni, and a starting spin on solutes that may keep one. One solute lies in a cube of 108 atoms, or at one of three high-angle boundaries in a periodic bicrystal of 88 to 100. The learned potential PET-OMat (or PET-MAD, for O and F in Ni) picks up to four sites at each, and DFT relaxes them. The boundaries' widths, the harmonic vibrations and the thermal expansion come from such a potential. White and Coghlan's isotherm combines the sites. Each energy is corrected, from DFT's stress, for the strain that the cell would release if the grain could swell or the boundary widen. The boundary's stiffness is the potential's.", "check_against_measurements": {"summary": "Fourteen pairs, eleven in Cu or Ni and one each in Al, Pt and Nb, were compared with tracer diffusion, Auger spectra, microanalysis and boundary energies (among them Divinski and co-workers' on Ag, Bi, Ge and Ni in Cu), whose methods can differ by 0.3 eV, and by 0.9 for Fe in Cu. The change between two solutes, which was tested only in Cu and Ni, was 0.28 eV off, against 0.46 for predicting no change (in Cu alone, 0.27 against 0.34), with 17 of 18 large changes in the right direction, and our values were on average 0.2 eV too strong, and up to 0.5, or 0.7 for Co in Nb, a metal that isn't offered because one of our boundaries in it is unsound. The measured values were about 0.6 of ours, so the error grows with the strength, and none stronger than −1.1 eV was checked outside Fe. In Fe, which isn't offered, ten pairs did worse than predicting no change (0.55 against 0.35). Six more pairs, whose measurements are probably only bounds, came out 0.2 to 0.7 eV stronger than those, and nothing checks a solute in Ag, the deepest site or the added volume. The clean boundaries' energies, which the reports print, failed a check against hot metals (0.92 J/m² in Cu, against 0.63).", "properties": {"free energy of segregation to the boundaries": {"bar": "missed, with an error in a change of 0.28 eV on the fourteen pairs that we picked after seeing the measurements and before calculating, which is just at the bar and beats the 0.46 of predicting no change, and of 0.47 eV, with 12 of 18 large changes in the right direction, under the rules as first written, where predicting no change gives 0.39", "least_change_taken_as_resolved": "0.55 eV"}}, "failed": {"a clean boundary's energy": "an error in a change of 0.60 in the logarithm, against a bar of 0.30 and 0.50 for predicting no change"}}, "limits": "Three ordered boundaries stand for a polycrystal's. The sites fill independently, so solutes neither attract nor repel one another, beyond their own images 7 to 10 Å away. Whether the solute would dissolve or precipitate isn't tested. A site is set aside if the boundary rebuilds around it and stays so without the solute. In the small cell one grain can slide about 1 Å towards a solute. Such sites are kept, and their number is rough. A solute with no preference comes out near −0.05 eV, since the sites that are counted can make several monolayers. A solute with spin starts from one state in each cell, and no lower one is sought. In test cells of non-magnetic metals, of which only Cu's had a grain boundary, other starts lowered none by more than 0.13 eV, except Co in Au (0.7 eV).", "values": [{"property": "volume that one dissolved atom adds", "value": 1.738, "unit": "Å³"}, {"property": "free energy of segregation to the boundaries", "value": -0.203, "unit": "eV"}, {"property": "segregation energy at the deepest site that was calculated", "value": -0.264, "unit": "eV"}], "free_energy_of_segregation_eV_by_kelvin": {"400": -0.184, "500": -0.186, "600": -0.19, "700": -0.195, "800": -0.2, "900": -0.206}, "report": "Ni is fcc here, with a = 3.478 Å and a bulk modulus of 220 GPa, and is ferromagnetic, with 0.80 µB an atom.\nIn the grain, V (in place of one Ni, 12 neighbours at 2.46 Å and the next at 3.48, -0.6 µB) changes the volume by +1.74 Å³, or +17% of one Ni atom's. The learned potential PET-OMat relaxed that cell, and r²SCAN relaxed it further.\nThe energy to move one V from the grain to each site, without vibrations, so that a negative one attracts it. The learned potential PET-OMat picked and first relaxed these sites, and r²SCAN in the DFT code relaxed them further wherever its forces asked for that. A site's number names a place in that clean boundary, and is the same for every solute in this metal. Its count can take in other sites that are nearly alike.\n  Σ5(210) tilt, clean 1.42 J/m² at 0 K:\n    -0.12 eV, counted as 14.8 sites/nm² (in place of one Ni, 0.2 Å from site 2, 11 neighbours at 2.39–2.64 Å and the next at 3.10, -1.0 µB)\n    -0.11 eV, counted as 14.8 sites/nm² (in place of one Ni, 0.0 Å from site 4, with like sites only 2.48 Å apart, 12 neighbours at 2.37–2.58 Å and the next at 3.34, -0.6 µB)\n    -0.07 eV, counted as 14.8 sites/nm² (in place of one Ni, 0.1 Å from site 1, with like sites only 2.18 Å apart, 10 neighbours at 2.13–2.62 Å and the next at 3.36, -0.6 µB)\n  Σ9(221) tilt, clean 1.30 J/m² at 0 K:\n    -0.26 eV, counted as 11.0 sites/nm² (in place of one Ni, 0.2 Å from site 2, with like sites only 2.46 Å apart, 11 neighbours at 2.25–2.77 Å and the next at 3.24, -0.8 µB)\n    -0.20 eV, counted as 11.0 sites/nm² (in place of one Ni, 0.1 Å from site 6, with like sites only 2.45 Å apart, 12 neighbours at 2.42–2.52 Å and the next at 3.41, -0.6 µB)\n    -0.01 eV, counted as 11.0 sites/nm² (in place of one Ni, 0.0 Å from site 5, with like sites only 2.46 Å apart, 12 neighbours at 2.38–2.50 Å and the next at 3.41, -0.6 µB)\n  Σ5(100) twist, clean 1.24 J/m² at 0 K:\n    -0.14 eV, counted as 26.4 sites/nm² (in place of one Ni, 0.1 Å from site 3, with like sites only 2.43 Å apart, 12 neighbours at 2.39–2.54 Å and the next at 3.43, -0.7 µB)\n    -0.10 eV, counted as 26.4 sites/nm² (in place of one Ni, 0.1 Å from site 1, with like sites only 2.27 Å apart, 10 neighbours at 2.22–2.54 Å and the next at 3.02, -0.8 µB)\n    -0.09 eV, counted as 6.6 sites/nm² (in place of one Ni, 0.0 Å from site 2, 12 neighbours at 2.53–2.56 Å and the next at 3.41, -1.2 µB)\n    Sites set aside, since the metal stayed rebuilt in the potential once the solute was gone: 1.\nTo the three boundaries together, at 850 K and a quarter of a monolayer, the free energy of segregation is -0.20 eV. It would be -0.22 without the vibrations and thermal expansion, which are the learned potential's, on the structures that it relaxed.", "cells": [{"cell": "clean grain", "dft_version": "0.2.0", "k_mesh": [6, 6, 6], "energy_eV": -631290.782181443, "stress_GPa": [[-0.0694, 0.0, 0.0], [0.0, -0.0694, -0.0], [0.0, -0.0, -0.0694]], "total_site_moment_bohr_magnetons": 86.29, "start_made_by": "the ideal lattice", "start_angstrom": {"symbols": ["Ni", "Ni", "Ni", "Ni", "Ni", "Ni", "Ni", "Ni", "Ni", "Ni", "Ni", "Ni", "Ni", "Ni", "Ni", "Ni", "Ni", "Ni", "Ni", "Ni", "Ni", "Ni", "Ni", "Ni", "Ni", "Ni", "Ni", "Ni", "Ni", "Ni", "Ni", "Ni", "Ni", "Ni", "Ni", "Ni", "Ni", "Ni", "Ni", "Ni", "Ni", "Ni", "Ni", "Ni", "Ni", "Ni", "Ni", "Ni", "Ni", "Ni", "Ni", "Ni", "Ni", "Ni", "Ni", "Ni", "Ni", "Ni", "Ni", "Ni", "Ni", "Ni", "Ni", "Ni", "Ni", "Ni", "Ni", "Ni", "Ni", "Ni", "Ni", "Ni", "Ni", "Ni", "Ni", "Ni", "Ni", "Ni", "Ni", "Ni", "Ni", "Ni", "Ni", "Ni", "Ni", "Ni", "Ni", "Ni", "Ni", "Ni", "Ni", "Ni", "Ni", "Ni", "Ni", "Ni", "Ni", "Ni", "Ni", "Ni", "Ni", "Ni", "Ni", "Ni", "Ni", "Ni", "Ni", "Ni"], "cell": [[10.4352, 0.0, 0.0], [0.0, 10.4352, 0.0], [0.0, 0.0, 10.4352]], "positions": [[0.0, 0.0, 0.0], [0.0, 1.7392, 1.7392], [1.7392, 0.0, 1.7392], [1.7392, 1.7392, 0.0], [0.0, 0.0, 3.4784], [0.0, 1.7392, 5.2176], [1.7392, 0.0, 5.2176], [1.7392, 1.7392, 3.4784], [0.0, 0.0, 6.9568], [0.0, 1.7392, 8.696], [1.7392, 0.0, 8.696], [1.7392, 1.7392, 6.9568], [0.0, 3.4784, 0.0], [0.0, 5.2176, 1.7392], [1.7392, 3.4784, 1.7392], [1.7392, 5.2176, 0.0], [0.0, 3.4784, 3.4784], [0.0, 5.2176, 5.2176], [1.7392, 3.4784, 5.2176], [1.7392, 5.2176, 3.4784], [0.0, 3.4784, 6.9568], [0.0, 5.2176, 8.696], [1.7392, 3.4784, 8.696], [1.7392, 5.2176, 6.9568], [0.0, 6.9568, 0.0], [0.0, 8.696, 1.7392], [1.7392, 6.9568, 1.7392], [1.7392, 8.696, 0.0], [0.0, 6.9568, 3.4784], [0.0, 8.696, 5.2176], [1.7392, 6.9568, 5.2176], [1.7392, 8.696, 3.4784], [0.0, 6.9568, 6.9568], [0.0, 8.696, 8.696], [1.7392, 6.9568, 8.696], [1.7392, 8.696, 6.9568], [3.4784, 0.0, 0.0], [3.4784, 1.7392, 1.7392], [5.2176, 0.0, 1.7392], [5.2176, 1.7392, 0.0], [3.4784, 0.0, 3.4784], [3.4784, 1.7392, 5.2176], [5.2176, 0.0, 5.2176], [5.2176, 1.7392, 3.4784], [3.4784, 0.0, 6.9568], [3.4784, 1.7392, 8.696], [5.2176, 0.0, 8.696], [5.2176, 1.7392, 6.9568], [3.4784, 3.4784, 0.0], [3.4784, 5.2176, 1.7392], [5.2176, 3.4784, 1.7392], [5.2176, 5.2176, 0.0], [3.4784, 3.4784, 3.4784], [3.4784, 5.2176, 5.2176], [5.2176, 3.4784, 5.2176], [5.2176, 5.2176, 3.4784], [3.4784, 3.4784, 6.9568], [3.4784, 5.2176, 8.696], [5.2176, 3.4784, 8.696], [5.2176, 5.2176, 6.9568], [3.4784, 6.9568, 0.0], [3.4784, 8.696, 1.7392], [5.2176, 6.9568, 1.7392], [5.2176, 8.696, 0.0], [3.4784, 6.9568, 3.4784], [3.4784, 8.696, 5.2176], [5.2176, 6.9568, 5.2176], [5.2176, 8.696, 3.4784], [3.4784, 6.9568, 6.9568], [3.4784, 8.696, 8.696], [5.2176, 6.9568, 8.696], [5.2176, 8.696, 6.9568], [6.9568, 0.0, 0.0], [6.9568, 1.7392, 1.7392], [8.696, 0.0, 1.7392], [8.696, 1.7392, 0.0], [6.9568, 0.0, 3.4784], [6.9568, 1.7392, 5.2176], [8.696, 0.0, 5.2176], [8.696, 1.7392, 3.4784], [6.9568, 0.0, 6.9568], [6.9568, 1.7392, 8.696], [8.696, 0.0, 8.696], [8.696, 1.7392, 6.9568], [6.9568, 3.4784, 0.0], [6.9568, 5.2176, 1.7392], [8.696, 3.4784, 1.7392], [8.696, 5.2176, 0.0], [6.9568, 3.4784, 3.4784], [6.9568, 5.2176, 5.2176], [8.696, 3.4784, 5.2176], [8.696, 5.2176, 3.4784], [6.9568, 3.4784, 6.9568], [6.9568, 5.2176, 8.696], [8.696, 3.4784, 8.696], [8.696, 5.2176, 6.9568], [6.9568, 6.9568, 0.0], [6.9568, 8.696, 1.7392], [8.696, 6.9568, 1.7392], [8.696, 8.696, 0.0], [6.9568, 6.9568, 3.4784], [6.9568, 8.696, 5.2176], [8.696, 6.9568, 5.2176], [8.696, 8.696, 3.4784], [6.9568, 6.9568, 6.9568], [6.9568, 8.696, 8.696], [8.696, 6.9568, 8.696], [8.696, 8.696, 6.9568]]}, "relaxed_by_dft_angstrom": {"symbols": ["Ni", "Ni", "Ni", "Ni", "Ni", "Ni", "Ni", "Ni", "Ni", "Ni", "Ni", "Ni", "Ni", "Ni", "Ni", "Ni", "Ni", "Ni", "Ni", "Ni", "Ni", "Ni", "Ni", "Ni", "Ni", "Ni", "Ni", "Ni", "Ni", "Ni", "Ni", "Ni", "Ni", "Ni", "Ni", "Ni", "Ni", "Ni", "Ni", "Ni", "Ni", "Ni", "Ni", "Ni", "Ni", "Ni", "Ni", "Ni", "Ni", "Ni", "Ni", "Ni", "Ni", "Ni", "Ni", "Ni", "Ni", "Ni", "Ni", "Ni", "Ni", "Ni", "Ni", "Ni", "Ni", "Ni", "Ni", "Ni", "Ni", "Ni", "Ni", "Ni", "Ni", "Ni", "Ni", "Ni", "Ni", "Ni", "Ni", "Ni", "Ni", "Ni", "Ni", "Ni", "Ni", "Ni", "Ni", "Ni", "Ni", "Ni", "Ni", "Ni", "Ni", "Ni", "Ni", "Ni", "Ni", "Ni", "Ni", "Ni", "Ni", "Ni", "Ni", "Ni", "Ni", "Ni", "Ni", "Ni"], "cell": [[10.4352, 0.0, 0.0], [0.0, 10.4352, 0.0], [0.0, 0.0, 10.4352]], "positions": [[-0.0, -0.0, -0.0], [-0.0, 1.7392, 1.7392], [1.7392, -0.0, 1.7392], [1.7392, 1.7392, -0.0], [-0.0, -0.0, 3.4784], [-0.0, 1.7392, 5.2176], [1.7392, -0.0, 5.2176], [1.7392, 1.7392, 3.4784], [-0.0, -0.0, 6.9568], [-0.0, 1.7392, 8.696], [1.7392, -0.0, 8.696], [1.7392, 1.7392, 6.9568], [-0.0, 3.4784, -0.0], [-0.0, 5.2176, 1.7392], [1.7392, 3.4784, 1.7392], [1.7392, 5.2176, -0.0], [-0.0, 3.4784, 3.4784], [-0.0, 5.2176, 5.2176], [1.7392, 3.4784, 5.2176], [1.7392, 5.2176, 3.4784], [-0.0, 3.4784, 6.9568], [-0.0, 5.2176, 8.696], [1.7392, 3.4784, 8.696], [1.7392, 5.2176, 6.9568], [-0.0, 6.9568, -0.0], [-0.0, 8.696, 1.7392], [1.7392, 6.9568, 1.7392], [1.7392, 8.696, -0.0], [-0.0, 6.9568, 3.4784], [-0.0, 8.696, 5.2176], [1.7392, 6.9568, 5.2176], [1.7392, 8.696, 3.4784], [-0.0, 6.9568, 6.9568], [-0.0, 8.696, 8.696], [1.7392, 6.9568, 8.696], [1.7392, 8.696, 6.9568], [3.4784, -0.0, -0.0], [3.4784, 1.7392, 1.7392], [5.2176, -0.0, 1.7392], [5.2176, 1.7392, -0.0], [3.4784, -0.0, 3.4784], [3.4784, 1.7392, 5.2176], [5.2176, -0.0, 5.2176], [5.2176, 1.7392, 3.4784], [3.4784, -0.0, 6.9568], [3.4784, 1.7392, 8.696], [5.2176, -0.0, 8.696], [5.2176, 1.7392, 6.9568], [3.4784, 3.4784, -0.0], [3.4784, 5.2176, 1.7392], [5.2176, 3.4784, 1.7392], [5.2176, 5.2176, -0.0], [3.4784, 3.4784, 3.4784], [3.4784, 5.2176, 5.2176], [5.2176, 3.4784, 5.2176], [5.2176, 5.2176, 3.4784], [3.4784, 3.4784, 6.9568], [3.4784, 5.2176, 8.696], [5.2176, 3.4784, 8.696], [5.2176, 5.2176, 6.9568], [3.4784, 6.9568, -0.0], [3.4784, 8.696, 1.7392], [5.2176, 6.9568, 1.7392], [5.2176, 8.696, -0.0], [3.4784, 6.9568, 3.4784], [3.4784, 8.696, 5.2176], [5.2176, 6.9568, 5.2176], [5.2176, 8.696, 3.4784], [3.4784, 6.9568, 6.9568], [3.4784, 8.696, 8.696], [5.2176, 6.9568, 8.696], [5.2176, 8.696, 6.9568], [6.9568, -0.0, -0.0], [6.9568, 1.7392, 1.7392], [8.696, -0.0, 1.7392], [8.696, 1.7392, -0.0], [6.9568, -0.0, 3.4784], [6.9568, 1.7392, 5.2176], [8.696, -0.0, 5.2176], [8.696, 1.7392, 3.4784], [6.9568, -0.0, 6.9568], [6.9568, 1.7392, 8.696], [8.696, -0.0, 8.696], [8.696, 1.7392, 6.9568], [6.9568, 3.4784, -0.0], [6.9568, 5.2176, 1.7392], [8.696, 3.4784, 1.7392], [8.696, 5.2176, -0.0], [6.9568, 3.4784, 3.4784], [6.9568, 5.2176, 5.2176], [8.696, 3.4784, 5.2176], [8.696, 5.2176, 3.4784], [6.9568, 3.4784, 6.9568], [6.9568, 5.2176, 8.696], [8.696, 3.4784, 8.696], [8.696, 5.2176, 6.9568], [6.9568, 6.9568, -0.0], [6.9568, 8.696, 1.7392], [8.696, 6.9568, 1.7392], [8.696, 8.696, -0.0], [6.9568, 6.9568, 3.4784], [6.9568, 8.696, 5.2176], [8.696, 6.9568, 5.2176], [8.696, 8.696, 3.4784], [6.9568, 6.9568, 6.9568], [6.9568, 8.696, 8.696], [8.696, 6.9568, 8.696], [8.696, 8.696, 6.9568]]}}, {"cell": "grain with one V", "site": "in place of one Ni, 12 neighbours at 2.46 Å and the next at 3.48, -0.6 µB", "energy_from_the_grain_eV": 0.0, "dft_version": "0.2.0", "k_mesh": [6, 6, 6], "energy_eV": -628362.97333359, "stress_GPa": [[-0.4062, -0.0, -0.0], [-0.0, -0.4062, -0.0], [-0.0, -0.0, -0.4062]], "total_site_moment_bohr_magnetons": 83.03, "start_made_by": "relaxation in the learned potential PET-OMat", "start_angstrom": {"symbols": ["V", "Ni", "Ni", "Ni", "Ni", "Ni", "Ni", "Ni", "Ni", "Ni", "Ni", "Ni", "Ni", "Ni", "Ni", "Ni", "Ni", "Ni", "Ni", "Ni", "Ni", "Ni", "Ni", "Ni", "Ni", "Ni", "Ni", "Ni", "Ni", "Ni", "Ni", "Ni", "Ni", "Ni", "Ni", "Ni", "Ni", "Ni", "Ni", "Ni", "Ni", "Ni", "Ni", "Ni", "Ni", "Ni", "Ni", "Ni", "Ni", "Ni", "Ni", "Ni", "Ni", "Ni", "Ni", "Ni", "Ni", "Ni", "Ni", "Ni", "Ni", "Ni", "Ni", "Ni", "Ni", "Ni", "Ni", "Ni", "Ni", "Ni", "Ni", "Ni", "Ni", "Ni", "Ni", "Ni", "Ni", "Ni", "Ni", "Ni", "Ni", "Ni", "Ni", "Ni", "Ni", "Ni", "Ni", "Ni", "Ni", "Ni", "Ni", "Ni", "Ni", "Ni", "Ni", "Ni", "Ni", "Ni", "Ni", "Ni", "Ni", "Ni", "Ni", "Ni", "Ni", "Ni", "Ni", "Ni"], "cell": [[10.4352, 0.0, 0.0], [0.0, 10.4352, 0.0], [0.0, 0.0, 10.4352]], "positions": [[0.001142, 0.002503, 0.005775], [0.001142, 1.741063, 1.744335], [1.739701, 0.002503, 1.744335], [1.739701, 1.741063, 0.005775], [0.001142, 0.002503, 3.485612], [0.001142, 1.742733, 5.223375], [1.741372, 0.002503, 5.223375], [1.740661, 1.742022, 3.484317], [0.001142, 0.002503, 6.961138], [0.001142, 1.741063, 8.702415], [1.739701, 0.002503, 8.702415], [1.740661, 1.742022, 6.962433], [0.001142, 3.48234, 0.005775], [0.001142, 5.220103, 1.746005], [1.740661, 3.481045, 1.745294], [1.741372, 5.220103, 0.005775], [0.001142, 3.492165, 3.495437], [0.001142, 5.220103, 5.223375], [1.743001, 3.480687, 5.223375], [1.743001, 5.220103, 3.483959], [0.001142, 3.492165, 6.951313], [0.001142, 5.220103, 8.700745], [1.740661, 3.481045, 8.701456], [1.743001, 5.220103, 6.962791], [0.001142, 6.957867, 0.005775], [0.001142, 8.699143, 1.744335], [1.740661, 6.959161, 1.745294], [1.739701, 8.699143, 0.005775], [0.001142, 6.948041, 3.495437], [0.001142, 8.697473, 5.223375], [1.743001, 6.959519, 5.223375], [1.740661, 8.698184, 3.484317], [0.001142, 6.948041, 6.951313], [0.001142, 8.699143, 8.702415], [1.740661, 6.959161, 8.701456], [1.740661, 8.698184, 6.962433], [3.480978, 0.002503, 0.005775], [3.479684, 1.742022, 1.745294], [5.218742, 0.002503, 1.746005], [5.218742, 1.742733, 0.005775], [3.490803, 0.002503, 3.495437], [3.479325, 1.744362, 5.223375], [5.218742, 0.002503, 5.223375], [5.218742, 1.744362, 3.483959], [3.490803, 0.002503, 6.951313], [3.479684, 1.742022, 8.701456], [5.218742, 0.002503, 8.700745], [5.218742, 1.744362, 6.962791], [3.490803, 3.492165, 0.005775], [3.479325, 5.220103, 1.747634], [5.218742, 3.480687, 1.747634], [5.218742, 5.220103, 0.005775], [3.479195, 3.480556, 3.483828], [3.480357, 5.220103, 5.223375], [5.218742, 3.481718, 5.223375], [5.218742, 5.220103, 3.48499], [3.479195, 3.480556, 6.962922], [3.479325, 5.220103, 8.699116], [5.218742, 3.480687, 8.699116], [5.218742, 5.220103, 6.96176], [3.490803, 6.948041, 0.005775], [3.479684, 8.698184, 1.745294], [5.218742, 6.959519, 1.747634], [5.218742, 8.697473, 0.005775], [3.479195, 6.95965, 3.483828], [3.479325, 8.695844, 5.223375], [5.218742, 6.958488, 5.223375], [5.218742, 8.695844, 3.483959], [3.479195, 6.95965, 6.962922], [3.479684, 8.698184, 8.701456], [5.218742, 6.959519, 8.699116], [5.218742, 8.695844, 6.962791], [6.956505, 0.002503, 0.005775], [6.9578, 1.742022, 1.745294], [8.697782, 0.002503, 1.744335], [8.697782, 1.741063, 0.005775], [6.94668, 0.002503, 3.495437], [6.958158, 1.744362, 5.223375], [8.696111, 0.002503, 5.223375], [8.696822, 1.742022, 3.484317], [6.94668, 0.002503, 6.951313], [6.9578, 1.742022, 8.701456], [8.697782, 0.002503, 8.702415], [8.696822, 1.742022, 6.962433], [6.94668, 3.492165, 0.005775], [6.958158, 5.220103, 1.747634], [8.696822, 3.481045, 1.745294], [8.696111, 5.220103, 0.005775], [6.958288, 3.480556, 3.483828], [6.957126, 5.220103, 5.223375], [8.694482, 3.480687, 5.223375], [8.694482, 5.220103, 3.483959], [6.958288, 3.480556, 6.962922], [6.958158, 5.220103, 8.699116], [8.696822, 3.481045, 8.701456], [8.694482, 5.220103, 6.962791], [6.94668, 6.948041, 0.005775], [6.9578, 8.698184, 1.745294], [8.696822, 6.959161, 1.745294], [8.697782, 8.699143, 0.005775], [6.958288, 6.95965, 3.483828], [6.958158, 8.695844, 5.223375], [8.694482, 6.959519, 5.223375], [8.696822, 8.698184, 3.484317], [6.958288, 6.95965, 6.962922], [6.9578, 8.698184, 8.701456], [8.696822, 6.959161, 8.701456], [8.696822, 8.698184, 6.962433]]}, "relaxed_by_dft_angstrom": {"symbols": ["V", "Ni", "Ni", "Ni", "Ni", "Ni", "Ni", "Ni", "Ni", "Ni", "Ni", "Ni", "Ni", "Ni", "Ni", "Ni", "Ni", "Ni", "Ni", "Ni", "Ni", "Ni", "Ni", "Ni", "Ni", "Ni", "Ni", "Ni", "Ni", "Ni", "Ni", "Ni", "Ni", "Ni", "Ni", "Ni", "Ni", "Ni", "Ni", "Ni", "Ni", "Ni", "Ni", "Ni", "Ni", "Ni", "Ni", "Ni", "Ni", "Ni", "Ni", "Ni", "Ni", "Ni", "Ni", "Ni", "Ni", "Ni", "Ni", "Ni", "Ni", "Ni", "Ni", "Ni", "Ni", "Ni", "Ni", "Ni", "Ni", "Ni", "Ni", "Ni", "Ni", "Ni", "Ni", "Ni", "Ni", "Ni", "Ni", "Ni", "Ni", "Ni", "Ni", "Ni", "Ni", "Ni", "Ni", "Ni", "Ni", "Ni", "Ni", "Ni", "Ni", "Ni", "Ni", "Ni", "Ni", "Ni", "Ni", "Ni", "Ni", "Ni", "Ni", "Ni", "Ni", "Ni", "Ni", "Ni"], "cell": [[10.4352, 0.0, 0.0], [0.0, 10.4352, 0.0], [0.0, 0.0, 10.4352]], "positions": [[0.001142, 0.002503, 0.005775], [0.001142, 1.74495, 1.748222], [1.743589, 0.002503, 1.748222], [1.743589, 1.74495, 0.005775], [0.001142, 0.002503, 3.489324], [0.001142, 1.74268, 5.223375], [1.741318, 0.002503, 5.223375], [1.740521, 1.741882, 3.483627], [0.001142, 0.002503, 6.957426], [0.001142, 1.74495, 8.698528], [1.743589, 0.002503, 8.698528], [1.740521, 1.741882, 6.963123], [0.001142, 3.486052, 0.005775], [0.001142, 5.220103, 1.745952], [1.740521, 3.480355, 1.745154], [1.741318, 5.220103, 0.005775], [0.001142, 3.493507, 3.496779], [0.001142, 5.220103, 5.223375], [1.742432, 3.479754, 5.223375], [1.742432, 5.220103, 3.483026], [0.001142, 3.493507, 6.949971], [0.001142, 5.220103, 8.700798], [1.740521, 3.480355, 8.701596], [1.742432, 5.220103, 6.963724], [0.001142, 6.954154, 0.005775], [0.001142, 8.695256, 1.748222], [1.740521, 6.959851, 1.745154], [1.743589, 8.695256, 0.005775], [0.001142, 6.946699, 3.496779], [0.001142, 8.697526, 5.223375], [1.742432, 6.960452, 5.223375], [1.740521, 8.698324, 3.483627], [0.001142, 6.946699, 6.949971], [0.001142, 8.695256, 8.698528], [1.740521, 6.959851, 8.701596], [1.740521, 8.698324, 6.963123], [3.48469, 0.002503, 0.005775], [3.478994, 1.741882, 1.745154], [5.218742, 0.002503, 1.745952], [5.218742, 1.74268, 0.005775], [3.492146, 0.002503, 3.496779], [3.478392, 1.743794, 5.223375], [5.218742, 0.002503, 5.223375], [5.218742, 1.743794, 3.483026], [3.492146, 0.002503, 6.949971], [3.478994, 1.741882, 8.701596], [5.218742, 0.002503, 8.700798], [5.218742, 1.743794, 6.963724], [3.492146, 3.493507, 0.005775], [3.478392, 5.220103, 1.747066], [5.218742, 3.479754, 1.747066], [5.218742, 5.220103, 0.005775], [3.479879, 3.48124, 3.484512], [3.480006, 5.220103, 5.223375], [5.218742, 3.481367, 5.223375], [5.218742, 5.220103, 3.484639], [3.479879, 3.48124, 6.962238], [3.478392, 5.220103, 8.699684], [5.218742, 3.479754, 8.699684], [5.218742, 5.220103, 6.962111], [3.492146, 6.946699, 0.005775], [3.478994, 8.698324, 1.745154], [5.218742, 6.960452, 1.747066], [5.218742, 8.697526, 0.005775], [3.479879, 6.958966, 3.484512], [3.478392, 8.696412, 5.223375], [5.218742, 6.958839, 5.223375], [5.218742, 8.696412, 3.483026], [3.479879, 6.958966, 6.962238], [3.478994, 8.698324, 8.701596], [5.218742, 6.960452, 8.699684], [5.218742, 8.696412, 6.963724], [6.952793, 0.002503, 0.005775], [6.95849, 1.741882, 1.745154], [8.693895, 0.002503, 1.748222], [8.693895, 1.74495, 0.005775], [6.945338, 0.002503, 3.496779], [6.959091, 1.743794, 5.223375], [8.696165, 0.002503, 5.223375], [8.696963, 1.741882, 3.483627], [6.945338, 0.002503, 6.949971], [6.95849, 1.741882, 8.701596], [8.693895, 0.002503, 8.698528], [8.696963, 1.741882, 6.963123], [6.945338, 3.493507, 0.005775], [6.959091, 5.220103, 1.747066], [8.696963, 3.480355, 1.745154], [8.696165, 5.220103, 0.005775], [6.957605, 3.48124, 3.484512], [6.957477, 5.220103, 5.223375], [8.695051, 3.479754, 5.223375], [8.695051, 5.220103, 3.483026], [6.957605, 3.48124, 6.962238], [6.959091, 5.220103, 8.699684], [8.696963, 3.480355, 8.701596], [8.695051, 5.220103, 6.963724], [6.945338, 6.946699, 0.005775], [6.95849, 8.698324, 1.745154], [8.696963, 6.959851, 1.745154], [8.693895, 8.695256, 0.005775], [6.957605, 6.958966, 3.484512], [6.959091, 8.696412, 5.223375], [8.695051, 6.960452, 5.223375], [8.696963, 8.698324, 3.483627], [6.957605, 6.958966, 6.962238], [6.95849, 8.698324, 8.701596], [8.696963, 6.959851, 8.701596], [8.696963, 8.698324, 6.963123]]}}, {"cell": "clean Σ5(210) tilt boundary", "dft_version": "0.2.0", "k_mesh": [5, 4, 2], "energy_eV": -514375.4687607335, "stress_GPa": [[2.1371, 0.0001, -0.1348], [0.0001, 3.2277, -0.0637], [-0.1348, -0.0637, -0.5934]], "total_site_moment_bohr_magnetons": 72.12, "start_made_by": "relaxation in the learned potential PET-OMat", "start_angstrom": {"symbols": ["Ni", "Ni", "Ni", "Ni", "Ni", "Ni", "Ni", "Ni", "Ni", "Ni", "Ni", "Ni", "Ni", "Ni", "Ni", "Ni", "Ni", "Ni", "Ni", "Ni", "Ni", "Ni", "Ni", "Ni", "Ni", "Ni", "Ni", "Ni", "Ni", "Ni", "Ni", "Ni", "Ni", "Ni", "Ni", "Ni", "Ni", "Ni", "Ni", "Ni", "Ni", "Ni", "Ni", "Ni", "Ni", "Ni", "Ni", "Ni", "Ni", "Ni", "Ni", "Ni", "Ni", "Ni", "Ni", "Ni", "Ni", "Ni", "Ni", "Ni", "Ni", "Ni", "Ni", "Ni", "Ni", "Ni", "Ni", "Ni", "Ni", "Ni", "Ni", "Ni", "Ni", "Ni", "Ni", "Ni", "Ni", "Ni", "Ni", "Ni", "Ni", "Ni", "Ni", "Ni", "Ni", "Ni", "Ni", "Ni"], "cell": [[6.9568, 0.0, 0.0], [0.0, 7.777939, -0.0], [-0.028987, 1.490772, 17.769768]], "positions": [[1.725689, 1.976491, 14.00694], [3.465594, 3.524766, 14.529342], [1.725414, 5.067471, 15.390601], [1.724205, 2.766764, 16.230009], [3.46329, 4.294978, 16.908952], [6.940482, 1.99427, 17.748361], [1.750888, 2.046204, 0.839851], [3.490792, 3.594479, 1.362253], [3.485547, 1.214253, 2.464736], [1.741833, 2.018969, 4.109696], [1.741341, 7.460923, 3.548519], [6.948535, 8.245686, 12.904457], [1.735941, 1.999016, 11.820674], [3.474649, 3.552001, 11.259497], [3.475516, 1.204352, 10.425096], [1.737266, 2.798121, 9.601908], [1.737673, 8.230225, 8.861344], [3.477462, 2.002513, 8.084547], [1.73902, 3.568457, 7.284646], [1.739609, 1.229714, 6.507849], [3.479215, 2.772849, 5.767285], [3.480165, 0.477648, 4.944097], [3.464889, 5.86546, 14.00694], [5.204794, 7.413736, 14.529342], [3.464614, 8.956441, 15.390601], [3.463405, 6.655733, 16.230009], [5.20249, 8.183947, 16.908952], [1.722882, 5.88324, 17.748361], [3.490088, 5.935173, 0.839851], [5.229992, 7.483448, 1.362253], [5.224747, 5.103223, 2.464736], [3.481033, 5.907939, 4.109696], [3.480541, 3.571954, 3.548519], [1.730935, 4.356716, 12.904457], [3.475141, 5.887986, 11.820674], [5.213849, 7.44097, 11.259497], [5.214716, 5.093322, 10.425096], [3.476466, 6.68709, 9.601908], [3.476873, 4.341256, 8.861344], [5.216662, 5.891482, 8.084547], [3.47822, 7.457426, 7.284646], [3.478809, 5.118683, 6.507849], [5.218415, 6.661819, 5.767285], [5.219365, 4.366617, 4.944097], [5.204089, 1.976491, 14.00694], [6.943994, 3.524766, 14.529342], [5.203814, 5.067471, 15.390601], [5.202605, 2.766764, 16.230009], [6.94169, 4.294978, 16.908952], [3.462082, 1.99427, 17.748361], [5.229288, 2.046204, 0.839851], [6.969192, 3.594479, 1.362253], [6.963947, 1.214253, 2.464736], [5.220233, 2.018969, 4.109696], [5.219741, 7.460923, 3.548519], [3.470135, 8.245686, 12.904457], [5.214341, 1.999016, 11.820674], [6.953049, 3.552001, 11.259497], [6.953916, 1.204352, 10.425096], [5.215666, 2.798121, 9.601908], [5.216073, 8.230225, 8.861344], [6.955862, 2.002513, 8.084547], [5.21742, 3.568457, 7.284646], [5.218009, 1.229714, 6.507849], [6.957615, 2.772849, 5.767285], [6.958565, 0.477648, 4.944097], [6.943289, 5.86546, 14.00694], [1.726394, 7.413736, 14.529342], [6.943014, 8.956441, 15.390601], [6.941805, 6.655733, 16.230009], [1.72409, 8.183947, 16.908952], [5.201282, 5.88324, 17.748361], [6.968488, 5.935173, 0.839851], [1.751592, 7.483448, 1.362253], [1.746347, 5.103223, 2.464736], [6.959433, 5.907939, 4.109696], [6.958941, 3.571954, 3.548519], [5.209335, 4.356716, 12.904457], [6.953541, 5.887986, 11.820674], [1.735449, 7.44097, 11.259497], [1.736316, 5.093322, 10.425096], [6.954866, 6.68709, 9.601908], [6.955273, 4.341256, 8.861344], [1.738262, 5.891482, 8.084547], [6.95662, 7.457426, 7.284646], [6.957209, 5.118683, 6.507849], [1.740015, 6.661819, 5.767285], [1.740965, 4.366617, 4.944097]]}, "relaxed_by_dft_angstrom": {"symbols": ["Ni", "Ni", "Ni", "Ni", "Ni", "Ni", "Ni", "Ni", "Ni", "Ni", "Ni", "Ni", "Ni", "Ni", "Ni", "Ni", "Ni", "Ni", "Ni", "Ni", "Ni", "Ni", "Ni", "Ni", "Ni", "Ni", "Ni", "Ni", "Ni", "Ni", "Ni", "Ni", "Ni", "Ni", "Ni", "Ni", "Ni", "Ni", "Ni", "Ni", "Ni", "Ni", "Ni", "Ni", "Ni", "Ni", "Ni", "Ni", "Ni", "Ni", "Ni", "Ni", "Ni", "Ni", "Ni", "Ni", "Ni", "Ni", "Ni", "Ni", "Ni", "Ni", "Ni", "Ni", "Ni", "Ni", "Ni", "Ni", "Ni", "Ni", "Ni", "Ni", "Ni", "Ni", "Ni", "Ni", "Ni", "Ni", "Ni", "Ni", "Ni", "Ni", "Ni", "Ni", "Ni", "Ni", "Ni", "Ni"], "cell": [[6.9568, 0.0, 0.0], [0.0, 7.777939, 0.0], [-0.028987, 1.490772, 17.769768]], "positions": [[1.725985, 1.972552, 14.000252], [3.465675, 3.532944, 14.53777], [1.725301, 5.07047, 15.395501], [1.724402, 2.764962, 16.223142], [3.463093, 4.296779, 16.915819], [6.940594, 1.991271, 17.74346], [1.750807, 2.038026, 0.831423], [3.490496, 3.598417, 1.368941], [3.485881, 1.221099, 2.466996], [1.742325, 2.009432, 4.12137], [1.741879, 7.462393, 3.549347], [6.948201, 8.238841, 12.902197], [1.735403, 1.997546, 11.819846], [3.474157, 3.561537, 11.247823], [3.475233, 1.210341, 10.416541], [1.736974, 2.797215, 9.600503], [1.737571, 8.229402, 8.856808], [3.477402, 2.004237, 8.085435], [1.739079, 3.566733, 7.283758], [1.739711, 1.230537, 6.512385], [3.479508, 2.773755, 5.76869], [3.480449, 0.471659, 4.952652], [3.465185, 5.861522, 14.000252], [5.204875, 7.421913, 14.53777], [3.464501, 8.95944, 15.395501], [3.463602, 6.653932, 16.223142], [5.202293, 8.185749, 16.915819], [1.722994, 5.880241, 17.74346], [3.490007, 5.926995, 0.831423], [5.229696, 7.487387, 1.368941], [5.225081, 5.110068, 2.466996], [3.481525, 5.898402, 4.12137], [3.481079, 3.573424, 3.549347], [1.730601, 4.349871, 12.902197], [3.474603, 5.886515, 11.819846], [5.213357, 7.450507, 11.247823], [5.214433, 5.09931, 10.416541], [3.476174, 6.686184, 9.600503], [3.476771, 4.340433, 8.856808], [5.216602, 5.893207, 8.085435], [3.478279, 7.455702, 7.283758], [3.478911, 5.119506, 6.512385], [5.218708, 6.662724, 5.76869], [5.219649, 4.360629, 4.952652], [5.204385, 1.972552, 14.000252], [6.944075, 3.532944, 14.53777], [5.203701, 5.07047, 15.395501], [5.202802, 2.764962, 16.223142], [6.941493, 4.296779, 16.915819], [3.462194, 1.991271, 17.74346], [5.229207, 2.038026, 0.831423], [6.968896, 3.598417, 1.368941], [6.964281, 1.221099, 2.466996], [5.220725, 2.009432, 4.12137], [5.220279, 7.462393, 3.549347], [3.469801, 8.238841, 12.902197], [5.213803, 1.997546, 11.819846], [6.952557, 3.561537, 11.247823], [6.953633, 1.210341, 10.416541], [5.215374, 2.797215, 9.600503], [5.215971, 8.229402, 8.856808], [6.955802, 2.004237, 8.085435], [5.217479, 3.566733, 7.283758], [5.218111, 1.230537, 6.512385], [6.957908, 2.773755, 5.76869], [6.958849, 0.471659, 4.952652], [6.943585, 5.861522, 14.000252], [1.726475, 7.421913, 14.53777], [6.942901, 8.95944, 15.395501], [6.942002, 6.653932, 16.223142], [1.723893, 8.185749, 16.915819], [5.201394, 5.880241, 17.74346], [6.968407, 5.926995, 0.831423], [1.751296, 7.487387, 1.368941], [1.746681, 5.110068, 2.466996], [6.959925, 5.898402, 4.12137], [6.959479, 3.573424, 3.549347], [5.209001, 4.349871, 12.902197], [6.953003, 5.886515, 11.819846], [1.734957, 7.450507, 11.247823], [1.736033, 5.09931, 10.416541], [6.954574, 6.686184, 9.600503], [6.955171, 4.340433, 8.856808], [1.738202, 5.893207, 8.085435], [6.956679, 7.455702, 7.283758], [6.957311, 5.119506, 6.512385], [1.740308, 6.662724, 5.76869], [1.741249, 4.360629, 4.952652]]}}, {"cell": "Σ5(210) tilt boundary with one V", "site": "in place of one Ni, 0.2 Å from site 2, 11 neighbours at 2.39–2.64 Å and the next at 3.10, -1.0 µB", "energy_from_the_grain_eV": -0.125, "dft_version": "0.2.0", "k_mesh": [5, 4, 2], "energy_eV": -511447.7866674398, "stress_GPa": [[1.7632, 0.0008, -0.1351], [0.0008, 2.9301, -0.2659], [-0.1351, -0.2659, -0.5837]], "total_site_moment_bohr_magnetons": 68.15, "start_made_by": "relaxation in the learned potential PET-OMat", "start_angstrom": {"symbols": ["Ni", "Ni", "Ni", "Ni", "Ni", "Ni", "Ni", "Ni", "Ni", "Ni", "Ni", "Ni", "Ni", "Ni", "Ni", "Ni", "Ni", "Ni", "Ni", "Ni", "Ni", "Ni", "Ni", "Ni", "Ni", "Ni", "Ni", "Ni", "Ni", "Ni", "Ni", "V", "Ni", "Ni", "Ni", "Ni", "Ni", "Ni", "Ni", "Ni", "Ni", "Ni", "Ni", "Ni", "Ni", "Ni", "Ni", "Ni", "Ni", "Ni", "Ni", "Ni", "Ni", "Ni", "Ni", "Ni", "Ni", "Ni", "Ni", "Ni", "Ni", "Ni", "Ni", "Ni", "Ni", "Ni", "Ni", "Ni", "Ni", "Ni", "Ni", "Ni", "Ni", "Ni", "Ni", "Ni", "Ni", "Ni", "Ni", "Ni", "Ni", "Ni", "Ni", "Ni", "Ni", "Ni", "Ni", "Ni"], "cell": [[6.9568, 0.0, 0.0], [0.0, 7.777939, 0.0], [-0.028987, 1.490772, 17.769768]], "positions": [[1.725605, 1.959247, 14.006628], [3.46555, 3.522298, 14.539793], [1.72681, 5.058744, 15.4024], [1.726883, 2.751522, 16.226464], [3.463292, 4.284476, 16.922614], [6.940851, 1.983275, 17.746594], [1.763831, 2.021994, 0.829834], [3.490351, 3.582003, 1.384235], [3.48591, 1.168768, 2.47279], [1.741851, 2.020398, 4.13239], [1.720493, 7.471197, 3.55516], [6.948202, 8.238021, 12.910027], [1.733826, 2.008752, 11.826949], [3.4745, 3.570876, 11.260445], [3.475463, 1.222291, 10.423549], [1.737286, 2.812306, 9.607414], [1.740504, 8.243646, 8.868056], [3.477397, 2.02314, 8.093337], [1.741849, 3.586864, 7.288047], [1.746713, 1.247861, 6.5255], [3.47939, 2.800528, 5.779059], [3.480206, 0.481166, 4.958832], [3.464479, 5.853084, 14.008491], [5.205342, 7.410237, 14.5433], [3.464583, 8.945234, 15.401044], [3.463842, 6.641342, 16.235416], [5.199284, 8.171741, 16.922424], [1.725108, 5.867241, 17.754131], [3.489422, 5.915377, 0.87708], [5.239951, 7.474063, 1.373427], [5.252046, 5.109744, 2.474339], [3.479953, 5.929215, 4.017682], [3.480581, 3.58174, 3.560605], [1.72966, 4.350229, 12.909657], [3.474977, 5.895914, 11.828579], [5.21342, 7.460662, 11.254957], [5.21469, 5.11157, 10.42252], [3.476081, 6.69668, 9.608533], [3.476787, 4.353595, 8.870158], [5.212311, 5.908305, 8.087462], [3.47815, 7.472272, 7.291107], [3.478698, 5.147903, 6.487275], [5.214717, 6.680258, 5.775153], [5.21715, 4.382331, 4.952364], [5.204156, 1.959711, 14.006471], [6.944325, 3.520643, 14.540448], [5.201983, 5.058873, 15.402066], [5.200725, 2.751685, 16.226371], [6.941595, 4.28442, 16.915428], [3.462474, 1.971535, 17.748958], [5.216211, 2.022157, 0.830102], [6.9687, 3.5649, 1.368127], [6.96413, 1.2566, 2.459512], [5.220472, 2.020323, 4.131986], [5.240741, 7.470073, 3.55488], [3.469843, 8.239677, 12.90952], [5.215678, 2.008234, 11.826919], [6.952689, 3.573352, 11.251368], [6.95408, 1.221989, 10.423148], [5.215207, 2.812231, 9.607399], [5.213137, 8.243695, 8.868058], [6.955844, 2.02137, 8.094336], [5.21463, 3.586941, 7.28803], [5.210818, 1.248005, 6.525538], [6.957571, 2.777206, 5.782533], [6.958402, 0.488725, 4.977992], [6.943486, 5.848764, 14.00819], [1.725917, 7.41032, 14.544052], [6.94277, 8.947381, 15.403385], [6.94231, 6.640517, 16.228626], [1.7273, 8.171788, 16.922721], [5.199674, 5.867536, 17.754189], [6.9683, 5.90895, 0.820643], [1.740791, 7.473985, 1.373729], [1.719643, 5.109342, 2.474271], [6.959984, 5.906604, 4.143429], [6.958766, 3.576333, 3.55702], [5.210078, 4.350776, 12.909875], [6.952888, 5.896921, 11.827986], [1.735326, 7.460702, 11.255664], [1.736519, 5.111825, 10.422668], [6.954714, 6.697764, 9.608445], [6.955302, 4.356298, 8.860227], [1.742449, 5.908362, 8.08723], [6.956526, 7.478226, 7.306213], [6.957253, 5.135994, 6.520836], [1.743812, 6.680157, 5.774806], [1.743009, 4.381369, 4.95265]]}, "relaxed_by_dft_angstrom": {"symbols": ["Ni", "Ni", "Ni", "Ni", "Ni", "Ni", "Ni", "Ni", "Ni", "Ni", "Ni", "Ni", "Ni", "Ni", "Ni", "Ni", "Ni", "Ni", "Ni", "Ni", "Ni", "Ni", "Ni", "Ni", "Ni", "Ni", "Ni", "Ni", "Ni", "Ni", "Ni", "V", "Ni", "Ni", "Ni", "Ni", "Ni", "Ni", "Ni", "Ni", "Ni", "Ni", "Ni", "Ni", "Ni", "Ni", "Ni", "Ni", "Ni", "Ni", "Ni", "Ni", "Ni", "Ni", "Ni", "Ni", "Ni", "Ni", "Ni", "Ni", "Ni", "Ni", "Ni", "Ni", "Ni", "Ni", "Ni", "Ni", "Ni", "Ni", "Ni", "Ni", "Ni", "Ni", "Ni", "Ni", "Ni", "Ni", "Ni", "Ni", "Ni", "Ni", "Ni", "Ni", "Ni", "Ni", "Ni", "Ni"], "cell": [[6.9568, 0.0, 0.0], [0.0, 7.777939, 0.0], [-0.028987, 1.490772, 17.769768]], "positions": [[1.725013, 1.962511, 14.007984], [3.46565, 3.523308, 14.539114], [1.72669, 5.058558, 15.400606], [1.725558, 2.750569, 16.229062], [3.462979, 4.282249, 16.921779], [6.940646, 1.979428, 17.7518], [1.761576, 2.018341, 0.833197], [3.490576, 3.572179, 1.384139], [3.485944, 1.170399, 2.470141], [1.737427, 2.030858, 4.134784], [1.708123, 7.494462, 3.563386], [6.948094, 8.238247, 12.91131], [1.733192, 2.005368, 11.827454], [3.474066, 3.568018, 11.259704], [3.475201, 1.218867, 10.425142], [1.737709, 2.810788, 9.607227], [1.739084, 8.242751, 8.868041], [3.477351, 2.021355, 8.094482], [1.741566, 3.587819, 7.288564], [1.747016, 1.248839, 6.524554], [3.479436, 2.802025, 5.780014], [3.480418, 0.492898, 4.960556], [3.465214, 5.855504, 14.009016], [5.205252, 7.412037, 14.544418], [3.464426, 8.945733, 15.400932], [3.463406, 6.640583, 16.237165], [5.198283, 8.171045, 16.924268], [1.724004, 5.863089, 17.753299], [3.4898, 5.908707, 0.876827], [5.236758, 7.467132, 1.380142], [5.265759, 5.095277, 2.455105], [3.48196, 5.948207, 3.975883], [3.480844, 3.575711, 3.560796], [1.72993, 4.350799, 12.908833], [3.474524, 5.892866, 11.828181], [5.21353, 7.457176, 11.256485], [5.2146, 5.10901, 10.422566], [3.476133, 6.695678, 9.608611], [3.476688, 4.353279, 8.8717], [5.212935, 5.907357, 8.086945], [3.478194, 7.472425, 7.292784], [3.47904, 5.145461, 6.491798], [5.218433, 6.683101, 5.776348], [5.216795, 4.383711, 4.953339], [5.205342, 1.962457, 14.008013], [6.944052, 3.5228, 14.539003], [5.202208, 5.058497, 15.400624], [5.201493, 2.750555, 16.229089], [6.941521, 4.281246, 16.914616], [3.462056, 1.970817, 17.751094], [5.218368, 2.018374, 0.832953], [6.968598, 3.558605, 1.368093], [6.964318, 1.252794, 2.454086], [5.225246, 2.030937, 4.134473], [5.254043, 7.494398, 3.563132], [3.469706, 8.239915, 12.909796], [5.215947, 2.005466, 11.827481], [6.952564, 3.570041, 11.253025], [6.95356, 1.220237, 10.423486], [5.214552, 2.810807, 9.607227], [5.214295, 8.242779, 8.868052], [6.95572, 2.020204, 8.09309], [5.21491, 3.587814, 7.288538], [5.21066, 1.248861, 6.524495], [6.957824, 2.782882, 5.784444], [6.958715, 0.497226, 4.988612], [6.943519, 5.85203, 14.009073], [1.725973, 7.412018, 14.544365], [6.942875, 8.947899, 15.405999], [6.94194, 6.63946, 16.2303], [1.727743, 8.171004, 16.924398], [5.200133, 5.863141, 17.753025], [6.968223, 5.908133, 0.819067], [1.744138, 7.466812, 1.380463], [1.705972, 5.095056, 2.455083], [6.959882, 5.910861, 4.137297], [6.959729, 3.581824, 3.559439], [5.209553, 4.350754, 12.908787], [6.953022, 5.89484, 11.828125], [1.734692, 7.457184, 11.256397], [1.735789, 5.108995, 10.422509], [6.954489, 6.696401, 9.608499], [6.955116, 4.355089, 8.862699], [1.741776, 5.90737, 8.086889], [6.95657, 7.477524, 7.309227], [6.95722, 5.135834, 6.518407], [1.740358, 6.683086, 5.776341], [1.743989, 4.383615, 4.953568]]}}, {"cell": "Σ5(210) tilt boundary with one V", "site": "in place of one Ni, 0.0 Å from site 4, with like sites only 2.48 Å apart, 12 neighbours at 2.37–2.58 Å and the next at 3.34, -0.6 µB", "energy_from_the_grain_eV": -0.107, "dft_version": "0.2.0", "k_mesh": [5, 4, 2], "energy_eV": -511447.7679692433, "stress_GPa": [[1.8575, 0.0006, -0.1336], [0.0006, 2.8427, -0.0713], [-0.1336, -0.0713, -0.7641]], "total_site_moment_bohr_magnetons": 68.33, "start_made_by": "relaxation in the learned potential PET-OMat", "start_angstrom": {"symbols": ["Ni", "Ni", "V", "Ni", "Ni", "Ni", "Ni", "Ni", "Ni", "Ni", "Ni", "Ni", "Ni", "Ni", "Ni", "Ni", "Ni", "Ni", "Ni", "Ni", "Ni", "Ni", "Ni", "Ni", "Ni", "Ni", "Ni", "Ni", "Ni", "Ni", "Ni", "Ni", "Ni", "Ni", "Ni", "Ni", "Ni", "Ni", "Ni", "Ni", "Ni", "Ni", "Ni", "Ni", "Ni", "Ni", "Ni", "Ni", "Ni", "Ni", "Ni", "Ni", "Ni", "Ni", "Ni", "Ni", "Ni", "Ni", "Ni", "Ni", "Ni", "Ni", "Ni", "Ni", "Ni", "Ni", "Ni", "Ni", "Ni", "Ni", "Ni", "Ni", "Ni", "Ni", "Ni", "Ni", "Ni", "Ni", "Ni", "Ni", "Ni", "Ni", "Ni", "Ni", "Ni", "Ni", "Ni", "Ni"], "cell": [[6.9568, 0.0, 0.0], [0.0, 7.777939, 0.0], [-0.028987, 1.490772, 17.769768]], "positions": [[1.725336, 2.014148, 14.00006], [3.475012, 3.537683, 14.542514], [1.723843, 5.071741, 15.364308], [1.724526, 2.774769, 16.231737], [3.464905, 4.299636, 16.920324], [6.941536, 1.995747, 17.754721], [1.750602, 2.038592, 0.834048], [3.48869, 3.599713, 1.377665], [3.477543, 1.220691, 2.478827], [1.741926, 2.013026, 4.132367], [1.741486, 7.466442, 3.556523], [6.947952, 8.23988, 12.909886], [1.735839, 1.993986, 11.823774], [3.472672, 3.564242, 11.250981], [3.478025, 1.213595, 10.422738], [1.737033, 2.799798, 9.606607], [1.737697, 8.233321, 8.86342], [3.47776, 2.007192, 8.091566], [1.738938, 3.569664, 7.290108], [1.739679, 1.23404, 6.519984], [3.479935, 2.777003, 5.775516], [3.480163, 0.475599, 4.960463], [3.482764, 5.867312, 13.99485], [5.204816, 7.430091, 14.578728], [3.451597, 8.964373, 15.406169], [3.459031, 6.653501, 16.225614], [5.202312, 8.205432, 16.932203], [1.723201, 5.868165, 17.740911], [3.489228, 5.924682, 0.832792], [5.229714, 7.48494, 1.381568], [5.225107, 5.110135, 2.471667], [3.483239, 5.902035, 4.129293], [3.478397, 3.57726, 3.556593], [1.73078, 4.360376, 12.895404], [3.471918, 5.888689, 11.812739], [5.21383, 7.453624, 11.254389], [5.214767, 5.101912, 10.418741], [3.477496, 6.690855, 9.602051], [3.477309, 4.343198, 8.860946], [5.216782, 5.896298, 8.089479], [3.478317, 7.459615, 7.288651], [3.479384, 5.122649, 6.51827], [5.218502, 6.665624, 5.776129], [5.219355, 4.363159, 4.958748], [5.204626, 1.935133, 14.010458], [6.934539, 3.538095, 14.54283], [5.20381, 5.071706, 15.405795], [5.202885, 2.765109, 16.230289], [6.939595, 4.299297, 16.921104], [3.461676, 1.995912, 17.754837], [5.229034, 2.033958, 0.874433], [6.97012, 3.599909, 1.377817], [6.972222, 1.220063, 2.478803], [5.220472, 2.013825, 4.123963], [5.2194, 7.466632, 3.559534], [3.470525, 8.238857, 12.910327], [5.213458, 2.004886, 11.829941], [6.954378, 3.563901, 11.251499], [6.951701, 1.21354, 10.423007], [5.215511, 2.799095, 9.606385], [5.216229, 8.233062, 8.86121], [6.955546, 2.007194, 8.0917], [5.217516, 3.569632, 7.289617], [5.218026, 1.234347, 6.517383], [6.957258, 2.776836, 5.775547], [6.958818, 0.475474, 4.960243], [6.925506, 5.867766, 13.994255], [1.726385, 7.42901, 14.529758], [6.955607, 8.964243, 15.406444], [6.946721, 6.653339, 16.225196], [1.724099, 8.170315, 16.926525], [5.201667, 5.882065, 17.74995], [6.969165, 5.924648, 0.831895], [1.751047, 7.48418, 1.374], [1.745899, 5.122205, 2.488701], [6.95747, 5.902271, 4.129663], [6.960761, 3.57736, 3.556873], [5.20849, 4.339884, 12.900141], [6.955843, 5.888636, 11.812673], [1.735247, 7.453363, 11.251883], [1.736464, 5.105649, 10.410446], [6.953533, 6.690877, 9.601953], [6.954919, 4.343206, 8.86115], [1.738276, 5.897741, 8.086762], [6.956781, 7.459746, 7.288548], [6.956676, 5.122696, 6.518219], [1.740314, 6.666293, 5.774347], [1.74107, 4.36397, 4.961689]]}, "relaxed_by_dft_angstrom": {"symbols": ["Ni", "Ni", "V", "Ni", "Ni", "Ni", "Ni", "Ni", "Ni", "Ni", "Ni", "Ni", "Ni", "Ni", "Ni", "Ni", "Ni", "Ni", "Ni", "Ni", "Ni", "Ni", "Ni", "Ni", "Ni", "Ni", "Ni", "Ni", "Ni", "Ni", "Ni", "Ni", "Ni", "Ni", "Ni", "Ni", "Ni", "Ni", "Ni", "Ni", "Ni", "Ni", "Ni", "Ni", "Ni", "Ni", "Ni", "Ni", "Ni", "Ni", "Ni", "Ni", "Ni", "Ni", "Ni", "Ni", "Ni", "Ni", "Ni", "Ni", "Ni", "Ni", "Ni", "Ni", "Ni", "Ni", "Ni", "Ni", "Ni", "Ni", "Ni", "Ni", "Ni", "Ni", "Ni", "Ni", "Ni", "Ni", "Ni", "Ni", "Ni", "Ni", "Ni", "Ni", "Ni", "Ni", "Ni", "Ni"], "cell": [[6.9568, 0.0, 0.0], [0.0, 7.777939, 0.0], [-0.028987, 1.490772, 17.769768]], "positions": [[1.726014, 2.014986, 14.003735], [3.479189, 3.532508, 14.534507], [1.725084, 5.06852, 15.366173], [1.72425, 2.773504, 16.233867], [3.470839, 4.297377, 16.923473], [6.941631, 1.995159, 17.752525], [1.750642, 2.038154, 0.843818], [3.492861, 3.596559, 1.377019], [3.480715, 1.220603, 2.477235], [1.74226, 2.014588, 4.128223], [1.7418, 7.465215, 3.555179], [6.948269, 8.239929, 12.909199], [1.735409, 1.997318, 11.827349], [3.475234, 3.560379, 11.252664], [3.475507, 1.211958, 10.423963], [1.736954, 2.799117, 9.606505], [1.737577, 8.232405, 8.862661], [3.4777, 2.00662, 8.091588], [1.739061, 3.569113, 7.288725], [1.739665, 1.23408, 6.518048], [3.480222, 2.777469, 5.77525], [3.48003, 0.476509, 4.958887], [3.483978, 5.875211, 13.998247], [5.204643, 7.43335, 14.575924], [3.452348, 8.962747, 15.402814], [3.462459, 6.658545, 16.233417], [5.20215, 8.207863, 16.931447], [1.722972, 5.870039, 17.751414], [3.489252, 5.92528, 0.836385], [5.229603, 7.483969, 1.381336], [5.224947, 5.108788, 2.474375], [3.483417, 5.903605, 4.12792], [3.478971, 3.578877, 3.556678], [1.730989, 4.365221, 12.881015], [3.472982, 5.885046, 11.814895], [5.21341, 7.44948, 11.252254], [5.214474, 5.101026, 10.418399], [3.476378, 6.690046, 9.603296], [3.476743, 4.342434, 8.86247], [5.216573, 5.89632, 8.089449], [3.478509, 7.45984, 7.28909], [3.479096, 5.122562, 6.518248], [5.218667, 6.666845, 5.776934], [5.219587, 4.365284, 4.957766], [5.204214, 1.94202, 14.005304], [6.930598, 3.532217, 14.534466], [5.203715, 5.071365, 15.401463], [5.202677, 2.761775, 16.2285], [6.933528, 4.297328, 16.923487], [3.460833, 1.995158, 17.752461], [5.228931, 2.029731, 0.873063], [6.966259, 3.596555, 1.376896], [6.969135, 1.22072, 2.477184], [5.220614, 2.014954, 4.122716], [5.220233, 7.466102, 3.559734], [3.469859, 8.239306, 12.90921], [5.213945, 2.001164, 11.826222], [6.951626, 3.560577, 11.252703], [6.953473, 1.212001, 10.423849], [5.21539, 2.798711, 9.605773], [5.215981, 8.232632, 8.862924], [6.955461, 2.006647, 8.09153], [5.217413, 3.570004, 7.289656], [5.218079, 1.234389, 6.516991], [6.957056, 2.777493, 5.775241], [6.959126, 0.476549, 4.958861], [6.924759, 5.875204, 13.998152], [1.726554, 7.430012, 14.521366], [6.954886, 8.962783, 15.402805], [6.942834, 6.658604, 16.23336], [1.723766, 8.173156, 16.926184], [5.201239, 5.884651, 17.750315], [6.969004, 5.925226, 0.836223], [1.7512, 7.483198, 1.373756], [1.746186, 5.116495, 2.492622], [6.957883, 5.903562, 4.127958], [6.961464, 3.578843, 3.556625], [5.208872, 4.351225, 12.903174], [6.954696, 5.885422, 11.814992], [1.735038, 7.451878, 11.253688], [1.736031, 5.103673, 10.411626], [6.954394, 6.690014, 9.603259], [6.955166, 4.342418, 8.862404], [1.738207, 5.897233, 8.087805], [6.956396, 7.459833, 7.289084], [6.957039, 5.122574, 6.518266], [1.740262, 6.667358, 5.774662], [1.741148, 4.365152, 4.960945]]}}, {"cell": "Σ5(210) tilt boundary with one V", "site": "in place of one Ni, 0.1 Å from site 1, with like sites only 2.18 Å apart, 10 neighbours at 2.13–2.62 Å and the next at 3.36, -0.6 µB", "energy_from_the_grain_eV": -0.069, "dft_version": "0.2.0", "k_mesh": [5, 4, 2], "energy_eV": -511447.7303265327, "stress_GPa": [[1.9102, 0.0011, -0.1322], [0.0011, 2.9, -0.2751], [-0.1322, -0.2751, -0.559]], "total_site_moment_bohr_magnetons": 67.92, "start_made_by": "relaxation in the learned potential PET-OMat", "start_angstrom": {"symbols": ["Ni", "Ni", "Ni", "Ni", "Ni", "Ni", "Ni", "Ni", "Ni", "Ni", "Ni", "Ni", "Ni", "Ni", "Ni", "Ni", "Ni", "Ni", "Ni", "Ni", "Ni", "Ni", "Ni", "Ni", "Ni", "Ni", "Ni", "Ni", "Ni", "Ni", "Ni", "Ni", "Ni", "Ni", "Ni", "Ni", "Ni", "Ni", "Ni", "Ni", "Ni", "Ni", "Ni", "Ni", "Ni", "Ni", "Ni", "Ni", "Ni", "Ni", "Ni", "V", "Ni", "Ni", "Ni", "Ni", "Ni", "Ni", "Ni", "Ni", "Ni", "Ni", "Ni", "Ni", "Ni", "Ni", "Ni", "Ni", "Ni", "Ni", "Ni", "Ni", "Ni", "Ni", "Ni", "Ni", "Ni", "Ni", "Ni", "Ni", "Ni", "Ni", "Ni", "Ni", "Ni", "Ni", "Ni", "Ni"], "cell": [[6.9568, 0.0, 0.0], [0.0, 7.777939, 0.0], [-0.028987, 1.490772, 17.769768]], "positions": [[1.728951, 1.954637, 14.004039], [3.465467, 3.51642, 14.546162], [1.72717, 5.052678, 15.405187], [1.724789, 2.745758, 16.224548], [3.462729, 4.277891, 16.926227], [6.940317, 1.97876, 17.748017], [1.749901, 2.017082, 0.840053], [3.490575, 3.574983, 1.386398], [3.486307, 1.219021, 2.463817], [1.737627, 2.038932, 4.111386], [1.75653, 7.487392, 3.557692], [6.948083, 8.237605, 12.908218], [1.735006, 2.010877, 11.825453], [3.474545, 3.574488, 11.250585], [3.475765, 1.225192, 10.421428], [1.737713, 2.81323, 9.606559], [1.738379, 8.246635, 8.860963], [3.477536, 2.022933, 8.089888], [1.738074, 3.585184, 7.2906], [1.739254, 1.252718, 6.514492], [3.479356, 2.79593, 5.774707], [3.480435, 0.502623, 4.961204], [3.464552, 5.840659, 14.00249], [5.209244, 7.402452, 14.532768], [3.464384, 8.936544, 15.395568], [3.463582, 6.641274, 16.2075], [5.210586, 8.159489, 16.916537], [1.706942, 5.853056, 17.772637], [3.489541, 5.902526, 0.807396], [5.221249, 7.460573, 1.371547], [5.196324, 5.1313, 2.470581], [3.481136, 5.925561, 4.160784], [3.480857, 3.603434, 3.563709], [1.734096, 4.348281, 12.907065], [3.475038, 5.900707, 11.823118], [5.214329, 7.464337, 11.249186], [5.216359, 5.114275, 10.422843], [3.476391, 6.702399, 9.604404], [3.477014, 4.357334, 8.865168], [5.218176, 5.91124, 8.091864], [3.478376, 7.476986, 7.288945], [3.478814, 5.14171, 6.530879], [5.222611, 6.686343, 5.776364], [5.213911, 4.384913, 4.967811], [5.200479, 1.954659, 14.003828], [6.944067, 3.5101, 14.521608], [5.201108, 5.052659, 15.405008], [5.202257, 2.745723, 16.22397], [6.941281, 4.280694, 16.931837], [3.462182, 1.942954, 17.724546], [5.229098, 2.016914, 0.838849], [6.966897, 3.541098, 1.422577], [6.963498, 1.182398, 2.467453], [5.225364, 2.038647, 4.112448], [5.204969, 7.487157, 3.55779], [3.469954, 8.235765, 12.905235], [5.214906, 2.010805, 11.825506], [6.952932, 3.575914, 11.252511], [6.95415, 1.226378, 10.41928], [5.215058, 2.813129, 9.606515], [5.215695, 8.24668, 8.860806], [6.956014, 2.021657, 8.09327], [5.218619, 3.585088, 7.290497], [5.218672, 1.252781, 6.514621], [6.957937, 2.788087, 5.778168], [6.958936, 0.495033, 4.953007], [6.943239, 5.83613, 14.010766], [1.721925, 7.402631, 14.53279], [6.942714, 8.944112, 15.398862], [6.942092, 6.634955, 16.232089], [1.715509, 8.159605, 16.916565], [5.217288, 5.853146, 17.771999], [6.967633, 5.895475, 0.864799], [1.758339, 7.46074, 1.37149], [1.775653, 5.130847, 2.469897], [6.959798, 5.934126, 4.115884], [6.959196, 3.622773, 3.552698], [5.205552, 4.348893, 12.907133], [6.953203, 5.90189, 11.830131], [1.734754, 7.464367, 11.249625], [1.735192, 5.11459, 10.422794], [6.954761, 6.70183, 9.606562], [6.955382, 4.357092, 8.862179], [1.736964, 5.911348, 8.091876], [6.956802, 7.475653, 7.288516], [6.957249, 5.138589, 6.514785], [1.736262, 6.686245, 5.776336], [1.746625, 4.384643, 4.967953]]}, "relaxed_by_dft_angstrom": {"symbols": ["Ni", "Ni", "Ni", "Ni", "Ni", "Ni", "Ni", "Ni", "Ni", "Ni", "Ni", "Ni", "Ni", "Ni", "Ni", "Ni", "Ni", "Ni", "Ni", "Ni", "Ni", "Ni", "Ni", "Ni", "Ni", "Ni", "Ni", "Ni", "Ni", "Ni", "Ni", "Ni", "Ni", "Ni", "Ni", "Ni", "Ni", "Ni", "Ni", "Ni", "Ni", "Ni", "Ni", "Ni", "Ni", "Ni", "Ni", "Ni", "Ni", "Ni", "Ni", "V", "Ni", "Ni", "Ni", "Ni", "Ni", "Ni", "Ni", "Ni", "Ni", "Ni", "Ni", "Ni", "Ni", "Ni", "Ni", "Ni", "Ni", "Ni", "Ni", "Ni", "Ni", "Ni", "Ni", "Ni", "Ni", "Ni", "Ni", "Ni", "Ni", "Ni", "Ni", "Ni", "Ni", "Ni", "Ni", "Ni"], "cell": [[6.9568, 0.0, 0.0], [0.0, 7.777939, 0.0], [-0.028987, 1.490772, 17.769768]], "positions": [[1.727234, 1.952087, 14.005396], [3.465625, 3.512012, 14.536883], [1.727818, 5.049162, 15.404562], [1.725488, 2.742519, 16.224308], [3.463129, 4.273551, 16.923694], [6.940504, 1.978186, 17.748719], [1.758502, 2.012723, 0.836201], [3.490469, 3.580611, 1.382321], [3.485619, 1.215471, 2.463982], [1.734235, 2.045286, 4.108647], [1.756214, 7.492705, 3.559961], [6.948088, 8.232936, 12.909096], [1.73575, 2.008404, 11.825821], [3.474113, 3.57076, 11.251921], [3.475209, 1.222695, 10.421882], [1.737793, 2.812029, 9.606179], [1.737442, 8.246392, 8.862466], [3.477332, 2.022504, 8.087824], [1.737555, 3.585795, 7.289745], [1.739015, 1.253935, 6.514201], [3.479298, 2.795206, 5.771878], [3.480301, 0.505544, 4.962405], [3.465278, 5.837457, 14.004555], [5.206885, 7.399814, 14.535212], [3.464555, 8.937237, 15.399895], [3.463728, 6.640829, 16.207343], [5.210094, 8.158234, 16.917946], [1.709097, 5.852467, 17.770874], [3.490158, 5.903476, 0.808322], [5.22077, 7.459628, 1.37278], [5.19013, 5.148056, 2.472315], [3.481335, 5.934545, 4.157416], [3.480811, 3.605365, 3.560954], [1.731772, 4.348261, 12.905987], [3.474606, 5.897855, 11.824042], [5.213655, 7.46036, 11.252372], [5.215515, 5.111694, 10.423135], [3.476101, 6.701732, 9.605506], [3.476688, 4.356401, 8.865726], [5.216409, 5.910897, 8.091554], [3.478181, 7.478087, 7.290124], [3.47871, 5.142259, 6.529554], [5.221288, 6.687473, 5.777138], [5.209555, 4.387091, 4.966093], [5.203248, 1.952228, 14.005436], [6.944202, 3.51064, 14.51813], [5.201178, 5.049137, 15.404548], [5.201631, 2.742481, 16.224401], [6.941456, 4.270825, 16.924513], [3.462253, 1.941069, 17.728263], [5.221506, 2.012905, 0.836617], [6.969884, 3.538657, 1.419877], [6.964031, 1.175961, 2.467878], [5.228379, 2.045291, 4.10885], [5.205873, 7.49288, 3.560037], [3.469695, 8.235563, 12.905406], [5.213451, 2.008388, 11.825857], [6.952516, 3.570788, 11.253225], [6.953601, 1.22373, 10.420565], [5.214421, 2.812033, 9.606205], [5.21596, 8.246388, 8.862474], [6.955709, 2.022233, 8.090699], [5.218751, 3.585806, 7.289741], [5.218607, 1.253941, 6.514201], [6.957773, 2.790138, 5.774769], [6.958783, 0.49848, 4.954264], [6.94359, 5.839152, 14.011639], [1.724518, 7.399709, 14.53519], [6.942831, 8.940397, 15.39903], [6.94194, 6.632794, 16.234066], [1.716161, 8.158409, 16.917724], [5.215527, 5.851993, 17.771174], [6.968037, 5.908339, 0.863268], [1.760018, 7.459424, 1.372619], [1.781804, 5.148667, 2.471514], [6.95959, 5.943132, 4.129273], [6.959254, 3.63384, 3.552333], [5.207569, 4.348311, 12.905983], [6.953008, 5.898032, 11.829843], [1.734614, 7.460353, 11.252361], [1.734876, 5.111664, 10.42314], [6.954534, 6.700794, 9.606827], [6.95508, 4.3575, 8.863852], [1.738215, 5.910876, 8.091497], [6.956578, 7.475463, 7.288543], [6.957164, 5.137568, 6.516063], [1.737486, 6.687472, 5.777105], [1.750867, 4.387177, 4.965911]]}}, {"cell": "clean Σ9(221) tilt boundary", "dft_version": "0.2.0", "k_mesh": [5, 5, 2], "energy_eV": -561138.5082560682, "stress_GPa": [[1.4584, -0.0, 0.0], [-0.0, -0.1694, -0.0], [0.0, -0.0, -0.5328]], "total_site_moment_bohr_magnetons": 76.3, "start_made_by": "relaxation in the learned potential PET-OMat", "start_angstrom": {"symbols": ["Ni", "Ni", "Ni", "Ni", "Ni", "Ni", "Ni", "Ni", "Ni", "Ni", "Ni", "Ni", "Ni", "Ni", "Ni", "Ni", "Ni", "Ni", "Ni", "Ni", "Ni", "Ni", "Ni", "Ni", "Ni", "Ni", "Ni", "Ni", "Ni", "Ni", "Ni", "Ni", "Ni", "Ni", "Ni", "Ni", "Ni", "Ni", "Ni", "Ni", "Ni", "Ni", "Ni", "Ni", "Ni", "Ni", "Ni", "Ni", "Ni", "Ni", "Ni", "Ni", "Ni", "Ni", "Ni", "Ni", "Ni", "Ni", "Ni", "Ni", "Ni", "Ni", "Ni", "Ni", "Ni", "Ni", "Ni", "Ni", "Ni", "Ni", "Ni", "Ni", "Ni", "Ni", "Ni", "Ni", "Ni", "Ni", "Ni", "Ni", "Ni", "Ni", "Ni", "Ni", "Ni", "Ni", "Ni", "Ni", "Ni", "Ni", "Ni", "Ni", "Ni", "Ni", "Ni", "Ni"], "cell": [[7.378801, -0.0, -0.0], [0.0, 7.378801, -0.0], [0.0, 0.0, 19.057389]], "positions": [[3.07473, 4.954453, 14.376013], [4.304531, 1.265053, 15.427289], [3.07473, 3.251976, 15.909833], [4.304531, 5.379614, 16.408877], [3.07473, 7.372618, 17.054974], [4.304531, 2.057032, 17.678856], [3.07473, 4.133414, 18.191449], [4.304531, 6.157367, 18.790021], [0.61513, 0.814702, 0.331964], [1.84493, 2.904012, 0.885254], [0.61513, 4.940148, 1.484586], [1.84493, 6.964101, 2.083158], [0.61513, 1.661682, 2.595752], [1.84493, 3.724896, 3.219634], [0.61513, 5.717901, 3.86573], [1.84493, 0.466738, 4.364774], [1.84493, 6.941376, 13.893469], [3.07473, 1.690213, 13.394425], [1.84493, 3.683218, 12.748328], [3.07473, 5.746432, 12.124446], [1.84493, 0.444014, 11.611853], [3.07473, 2.467966, 11.013281], [1.84493, 4.504102, 10.413949], [3.07473, 6.593412, 9.860659], [1.84493, 1.250748, 9.261327], [3.07473, 3.2747, 8.662755], [1.84493, 5.351082, 8.150161], [3.07473, 0.035496, 7.526279], [1.84493, 2.0285, 6.880183], [3.07473, 4.156139, 6.381139], [1.84493, 6.143061, 5.898594], [3.07473, 2.453661, 4.847318], [5.534331, 4.954453, 14.376013], [6.764131, 1.265053, 15.427289], [5.534331, 3.251976, 15.909833], [6.764131, 5.379614, 16.408877], [5.534331, 7.372618, 17.054974], [6.764131, 2.057032, 17.678856], [5.534331, 4.133414, 18.191449], [6.764131, 6.157367, 18.790021], [3.07473, 0.814702, 0.331964], [4.304531, 2.904012, 0.885254], [3.07473, 4.940148, 1.484586], [4.304531, 6.964101, 2.083158], [3.07473, 1.661682, 2.595752], [4.304531, 3.724896, 3.219634], [3.07473, 5.717901, 3.86573], [4.304531, 0.466738, 4.364774], [4.304531, 6.941376, 13.893469], [5.534331, 1.690213, 13.394425], [4.304531, 3.683218, 12.748328], [5.534331, 5.746432, 12.124446], [4.304531, 0.444014, 11.611853], [5.534331, 2.467966, 11.013281], [4.304531, 4.504102, 10.413949], [5.534331, 6.593412, 9.860659], [4.304531, 1.250748, 9.261327], [5.534331, 3.2747, 8.662755], [4.304531, 5.351082, 8.150161], [5.534331, 0.035496, 7.526279], [4.304531, 2.0285, 6.880183], [5.534331, 4.156139, 6.381139], [4.304531, 6.143061, 5.898594], [5.534331, 2.453661, 4.847318], [0.61513, 4.954453, 14.376013], [1.84493, 1.265053, 15.427289], [0.61513, 3.251976, 15.909833], [1.84493, 5.379614, 16.408877], [0.61513, 7.372618, 17.054974], [1.84493, 2.057032, 17.678856], [0.61513, 4.133414, 18.191449], [1.84493, 6.157367, 18.790021], [5.534331, 0.814702, 0.331964], [6.764131, 2.904012, 0.885254], [5.534331, 4.940148, 1.484586], [6.764131, 6.964101, 2.083158], [5.534331, 1.661682, 2.595752], [6.764131, 3.724896, 3.219634], [5.534331, 5.717901, 3.86573], [6.764131, 0.466738, 4.364774], [6.764131, 6.941376, 13.893469], [0.61513, 1.690213, 13.394425], [6.764131, 3.683218, 12.748328], [0.61513, 5.746432, 12.124446], [6.764131, 0.444014, 11.611853], [0.61513, 2.467966, 11.013281], [6.764131, 4.504102, 10.413949], [0.61513, 6.593412, 9.860659], [6.764131, 1.250748, 9.261327], [0.61513, 3.2747, 8.662755], [6.764131, 5.351082, 8.150161], [0.61513, 0.035496, 7.526279], [6.764131, 2.0285, 6.880183], [0.61513, 4.156139, 6.381139], [6.764131, 6.143061, 5.898594], [0.61513, 2.453661, 4.847318]]}, "relaxed_by_dft_angstrom": {"symbols": ["Ni", "Ni", "Ni", "Ni", "Ni", "Ni", "Ni", "Ni", "Ni", "Ni", "Ni", "Ni", "Ni", "Ni", "Ni", "Ni", "Ni", "Ni", "Ni", "Ni", "Ni", "Ni", "Ni", "Ni", "Ni", "Ni", "Ni", "Ni", "Ni", "Ni", "Ni", "Ni", "Ni", "Ni", "Ni", "Ni", "Ni", "Ni", "Ni", "Ni", "Ni", "Ni", "Ni", "Ni", "Ni", "Ni", "Ni", "Ni", "Ni", "Ni", "Ni", "Ni", "Ni", "Ni", "Ni", "Ni", "Ni", "Ni", "Ni", "Ni", "Ni", "Ni", "Ni", "Ni", "Ni", "Ni", "Ni", "Ni", "Ni", "Ni", "Ni", "Ni", "Ni", "Ni", "Ni", "Ni", "Ni", "Ni", "Ni", "Ni", "Ni", "Ni", "Ni", "Ni", "Ni", "Ni", "Ni", "Ni", "Ni", "Ni", "Ni", "Ni", "Ni", "Ni", "Ni", "Ni"], "cell": [[7.378801, 0.0, 0.0], [0.0, 7.378801, 0.0], [0.0, 0.0, 19.057389]], "positions": [[3.07473, 4.957067, 14.374823], [4.304531, 1.267666, 15.428479], [3.07473, 3.258985, 15.918489], [4.304531, 5.375549, 16.419784], [3.07473, 7.376169, 17.06123], [4.304531, 2.056796, 17.678115], [3.07473, 4.130511, 18.196071], [4.304531, 6.160526, 18.795124], [0.61513, 0.817953, 0.330651], [1.84493, 2.90076, 0.886568], [0.61513, 4.936989, 1.479484], [1.84493, 6.967003, 2.078536], [0.61513, 1.661918, 2.596492], [1.84493, 3.721346, 3.213377], [0.61513, 5.721965, 3.854824], [1.84493, 0.459728, 4.356119], [1.84493, 6.948386, 13.884813], [3.07473, 1.686149, 13.383518], [1.84493, 3.686769, 12.742072], [3.07473, 5.746197, 12.125187], [1.84493, 0.441111, 11.607231], [3.07473, 2.471125, 11.008178], [1.84493, 4.507354, 10.415262], [3.07473, 6.590161, 9.859345], [1.84493, 1.247589, 9.266429], [3.07473, 3.277603, 8.667377], [1.84493, 5.351318, 8.149421], [3.07473, 0.031945, 7.532536], [1.84493, 2.032565, 6.891089], [3.07473, 4.149129, 6.389794], [1.84493, 6.140448, 5.899784], [3.07473, 2.451047, 4.846129], [5.534331, 4.957067, 14.374823], [6.764131, 1.267666, 15.428479], [5.534331, 3.258985, 15.918489], [6.764131, 5.375549, 16.419784], [5.534331, 7.376169, 17.06123], [6.764131, 2.056796, 17.678115], [5.534331, 4.130511, 18.196071], [6.764131, 6.160526, 18.795124], [3.07473, 0.817953, 0.330651], [4.304531, 2.90076, 0.886568], [3.07473, 4.936989, 1.479484], [4.304531, 6.967003, 2.078536], [3.07473, 1.661918, 2.596492], [4.304531, 3.721346, 3.213377], [3.07473, 5.721965, 3.854824], [4.304531, 0.459728, 4.356119], [4.304531, 6.948386, 13.884813], [5.534331, 1.686149, 13.383518], [4.304531, 3.686769, 12.742072], [5.534331, 5.746197, 12.125187], [4.304531, 0.441111, 11.607231], [5.534331, 2.471125, 11.008178], [4.304531, 4.507354, 10.415262], [5.534331, 6.590161, 9.859345], [4.304531, 1.247589, 9.266429], [5.534331, 3.277603, 8.667377], [4.304531, 5.351318, 8.149421], [5.534331, 0.031945, 7.532536], [4.304531, 2.032565, 6.891089], [5.534331, 4.149129, 6.389794], [4.304531, 6.140448, 5.899784], [5.534331, 2.451047, 4.846129], [0.61513, 4.957067, 14.374823], [1.84493, 1.267666, 15.428479], [0.61513, 3.258985, 15.918489], [1.84493, 5.375549, 16.419784], [0.61513, 7.376169, 17.06123], [1.84493, 2.056796, 17.678115], [0.61513, 4.130511, 18.196071], [1.84493, 6.160526, 18.795124], [5.534331, 0.817953, 0.330651], [6.764131, 2.90076, 0.886568], [5.534331, 4.936989, 1.479484], [6.764131, 6.967003, 2.078536], [5.534331, 1.661918, 2.596492], [6.764131, 3.721346, 3.213377], [5.534331, 5.721965, 3.854824], [6.764131, 0.459728, 4.356119], [6.764131, 6.948386, 13.884813], [0.61513, 1.686149, 13.383518], [6.764131, 3.686769, 12.742072], [0.61513, 5.746197, 12.125187], [6.764131, 0.441111, 11.607231], [0.61513, 2.471125, 11.008178], [6.764131, 4.507354, 10.415262], [0.61513, 6.590161, 9.859345], [6.764131, 1.247589, 9.266429], [0.61513, 3.277603, 8.667377], [6.764131, 5.351318, 8.149421], [0.61513, 0.031945, 7.532536], [6.764131, 2.032565, 6.891089], [0.61513, 4.149129, 6.389794], [6.764131, 6.140448, 5.899784], [0.61513, 2.451047, 4.846129]]}}, {"cell": "Σ9(221) tilt boundary with one V", "site": "in place of one Ni, 0.2 Å from site 2, with like sites only 2.46 Å apart, 11 neighbours at 2.25–2.77 Å and the next at 3.24, -0.8 µB", "energy_from_the_grain_eV": -0.264, "dft_version": "0.2.0", "k_mesh": [5, 5, 2], "energy_eV": -558210.9646778118, "stress_GPa": [[1.1575, -0.0, -0.0], [-0.0, -0.3988, -0.0202], [-0.0, -0.0202, -0.6188]], "total_site_moment_bohr_magnetons": 72.66, "start_made_by": "relaxation in the learned potential PET-OMat", "start_angstrom": {"symbols": ["Ni", "Ni", "Ni", "Ni", "Ni", "Ni", "Ni", "Ni", "Ni", "Ni", "Ni", "Ni", "Ni", "Ni", "Ni", "Ni", "Ni", "Ni", "Ni", "Ni", "Ni", "Ni", "Ni", "Ni", "Ni", "Ni", "Ni", "Ni", "Ni", "Ni", "Ni", "Ni", "Ni", "Ni", "Ni", "Ni", "Ni", "Ni", "Ni", "Ni", "Ni", "Ni", "Ni", "Ni", "Ni", "Ni", "Ni", "Ni", "Ni", "Ni", "Ni", "Ni", "Ni", "Ni", "Ni", "Ni", "Ni", "Ni", "Ni", "Ni", "Ni", "Ni", "Ni", "Ni", "Ni", "Ni", "V", "Ni", "Ni", "Ni", "Ni", "Ni", "Ni", "Ni", "Ni", "Ni", "Ni", "Ni", "Ni", "Ni", "Ni", "Ni", "Ni", "Ni", "Ni", "Ni", "Ni", "Ni", "Ni", "Ni", "Ni", "Ni", "Ni", "Ni", "Ni", "Ni"], "cell": [[7.378801, 0.0, 0.0], [0.0, 7.378801, 0.0], [0.0, 0.0, 19.057389]], "positions": [[3.073811, 4.959358, 14.379651], [4.305475, 1.271203, 15.447828], [3.057729, 3.265657, 15.925244], [4.305475, 5.393763, 16.423458], [3.087075, 7.394904, 17.101699], [4.305475, 2.073644, 17.693078], [3.076385, 4.141239, 18.197721], [4.305475, 6.161798, 18.81363], [0.616074, 0.827024, 0.334784], [1.843241, 2.911883, 0.881869], [0.616074, 4.943697, 1.491148], [1.844226, 6.973479, 2.086917], [0.616074, 1.670951, 2.597491], [1.845452, 3.726614, 3.217441], [0.616074, 5.726211, 3.864438], [1.84523, 0.466938, 4.363047], [1.848159, 6.951332, 13.854675], [3.079788, 1.690237, 13.393409], [1.843101, 3.68381, 12.761196], [3.077008, 5.744023, 12.127124], [1.846309, 0.445048, 11.605326], [3.075245, 2.474341, 11.016945], [1.847005, 4.5054, 10.41978], [3.076366, 6.591323, 9.863745], [1.845998, 1.2521, 9.272119], [3.076005, 3.278897, 8.671787], [1.846157, 5.353241, 8.153939], [3.07575, 0.0357, 7.53914], [1.845493, 2.035254, 6.895256], [3.075967, 4.1534, 6.396568], [1.845606, 6.145371, 5.906426], [3.07507, 2.458572, 4.852766], [5.537138, 4.959358, 14.379651], [6.746472, 1.228231, 15.438056], [5.55322, 3.265657, 15.925244], [6.762087, 5.394753, 16.423827], [5.523874, 7.394904, 17.101699], [6.774207, 2.076337, 17.670836], [5.534564, 4.141239, 18.197721], [6.76726, 6.162252, 18.806248], [3.078556, 0.822131, 0.351009], [4.305475, 2.909975, 0.894947], [3.073846, 4.941755, 1.48788], [4.305475, 6.969371, 2.097901], [3.074856, 1.67093, 2.603995], [4.305475, 3.728286, 3.221599], [3.075061, 5.728227, 3.862756], [4.305475, 0.468307, 4.368461], [4.305475, 6.949292, 13.898133], [5.531161, 1.690237, 13.393409], [4.305475, 3.688967, 12.74876], [5.533941, 5.744023, 12.127124], [4.305475, 0.442611, 11.617596], [5.535704, 2.474341, 11.016945], [4.305475, 4.507058, 10.419661], [5.534583, 6.591323, 9.863745], [4.305475, 1.2506, 9.275311], [5.534944, 3.278897, 8.671787], [4.305475, 5.354147, 8.155753], [5.535199, 0.0357, 7.53914], [4.305475, 2.03448, 6.896085], [5.534982, 4.1534, 6.396568], [4.305475, 6.144417, 5.907211], [5.53588, 2.458572, 4.852766], [0.616074, 4.979145, 14.382757], [1.864477, 1.228231, 15.438056], [0.616074, 3.213509, 15.793407], [1.848862, 5.394753, 16.423827], [0.616074, 7.381514, 17.080921], [1.836742, 2.076337, 17.670836], [0.616074, 4.134887, 18.146966], [1.843689, 6.162252, 18.806248], [5.532393, 0.822131, 0.351009], [6.767708, 2.911883, 0.881869], [5.537103, 4.941755, 1.48788], [6.766723, 6.973479, 2.086917], [5.536093, 1.67093, 2.603995], [6.765497, 3.726614, 3.217441], [5.535888, 5.728227, 3.862756], [6.765719, 0.466938, 4.363047], [6.762791, 6.951332, 13.854675], [0.616074, 1.679597, 13.402622], [6.767848, 3.68381, 12.761196], [0.616074, 5.74099, 12.111944], [6.76464, 0.445048, 11.605326], [0.616074, 2.474043, 11.019742], [6.763944, 4.5054, 10.41978], [0.616074, 6.593006, 9.858004], [6.764951, 1.2521, 9.272119], [0.616074, 3.279779, 8.673033], [6.764792, 5.353241, 8.153939], [0.616074, 0.035794, 7.538707], [6.765456, 2.035254, 6.895256], [0.616074, 4.152505, 6.395497], [6.765343, 6.145371, 5.906426], [0.616074, 2.457493, 4.850091]]}, "relaxed_by_dft_angstrom": {"symbols": ["Ni", "Ni", "Ni", "Ni", "Ni", "Ni", "Ni", "Ni", "Ni", "Ni", "Ni", "Ni", "Ni", "Ni", "Ni", "Ni", "Ni", "Ni", "Ni", "Ni", "Ni", "Ni", "Ni", "Ni", "Ni", "Ni", "Ni", "Ni", "Ni", "Ni", "Ni", "Ni", "Ni", "Ni", "Ni", "Ni", "Ni", "Ni", "Ni", "Ni", "Ni", "Ni", "Ni", "Ni", "Ni", "Ni", "Ni", "Ni", "Ni", "Ni", "Ni", "Ni", "Ni", "Ni", "Ni", "Ni", "Ni", "Ni", "Ni", "Ni", "Ni", "Ni", "Ni", "Ni", "Ni", "Ni", "V", "Ni", "Ni", "Ni", "Ni", "Ni", "Ni", "Ni", "Ni", "Ni", "Ni", "Ni", "Ni", "Ni", "Ni", "Ni", "Ni", "Ni", "Ni", "Ni", "Ni", "Ni", "Ni", "Ni", "Ni", "Ni", "Ni", "Ni", "Ni", "Ni"], "cell": [[7.378801, 0.0, 0.0], [0.0, 7.378801, 0.0], [0.0, 0.0, 19.057389]], "positions": [[3.069798, 4.959016, 14.387758], [4.305475, 1.270822, 15.448799], [3.071776, 3.26484, 15.935957], [4.305475, 5.386925, 16.429008], [3.087144, 7.392034, 17.099546], [4.305475, 2.069133, 17.695162], [3.078569, 4.141481, 18.20712], [4.305475, 6.164091, 18.81333], [0.616074, 0.828229, 0.330198], [1.842173, 2.909825, 0.881233], [0.616074, 4.94534, 1.492732], [1.843382, 6.974934, 2.085524], [0.616074, 1.669377, 2.597094], [1.84536, 3.725517, 3.217652], [0.616074, 5.724869, 3.862235], [1.844796, 0.467123, 4.363328], [1.850386, 6.95799, 13.849663], [3.083377, 1.688721, 13.388382], [1.839634, 3.687071, 12.766256], [3.076746, 5.744391, 12.130177], [1.846353, 0.44643, 11.603389], [3.07485, 2.476524, 11.019398], [1.847793, 4.505755, 10.421554], [3.076325, 6.591716, 9.864067], [1.845985, 1.253062, 9.271851], [3.075544, 3.278778, 8.672064], [1.846291, 5.352484, 8.154201], [3.07558, 0.035336, 7.540514], [1.845793, 2.035796, 6.894836], [3.075863, 4.153721, 6.395559], [1.845686, 6.145097, 5.905743], [3.075446, 2.457557, 4.852801], [5.541152, 4.959016, 14.387758], [6.735971, 1.218787, 15.436044], [5.539173, 3.26484, 15.935957], [6.759265, 5.391692, 16.432393], [5.523805, 7.392034, 17.099546], [6.773778, 2.077455, 17.667539], [5.53238, 4.141481, 18.20712], [6.768045, 6.162422, 18.804817], [3.078405, 0.820488, 0.348503], [4.305475, 2.908722, 0.897582], [3.07354, 4.942749, 1.491013], [4.305475, 6.97187, 2.094808], [3.073724, 1.670938, 2.602463], [4.305475, 3.727788, 3.222669], [3.075245, 5.728811, 3.862325], [4.305475, 0.468551, 4.365277], [4.305475, 6.94531, 13.900465], [5.527572, 1.688721, 13.388382], [4.305475, 3.691275, 12.751495], [5.534203, 5.744391, 12.130177], [4.305475, 0.442206, 11.61821], [5.5361, 2.476524, 11.019398], [4.305475, 4.508145, 10.420086], [5.534624, 6.591716, 9.864067], [4.305475, 1.251377, 9.276806], [5.535406, 3.278778, 8.672064], [4.305475, 5.353613, 8.1552], [5.53537, 0.035336, 7.540514], [4.305475, 2.034646, 6.897308], [5.535086, 4.153721, 6.395559], [4.305475, 6.145987, 5.906811], [5.535503, 2.457557, 4.852801], [0.616074, 5.003976, 14.383409], [1.874979, 1.218787, 15.436044], [0.616074, 3.20081, 15.724738], [1.851684, 5.391692, 16.432393], [0.616074, 7.375382, 17.074584], [1.837171, 2.077455, 17.667539], [0.616074, 4.135882, 18.156642], [1.842904, 6.162422, 18.804817], [5.532544, 0.820488, 0.348503], [6.768776, 2.909825, 0.881233], [5.537409, 4.942749, 1.491013], [6.767567, 6.974934, 2.085524], [5.537225, 1.670938, 2.602463], [6.765589, 3.725517, 3.217652], [5.535704, 5.728811, 3.862325], [6.766154, 0.467123, 4.363328], [6.760563, 6.95799, 13.849663], [0.616074, 1.683363, 13.409448], [6.771315, 3.687071, 12.766256], [0.616074, 5.745703, 12.107743], [6.764596, 0.44643, 11.603389], [0.616074, 2.474111, 11.021809], [6.763156, 4.505755, 10.421554], [0.616074, 6.593322, 9.857501], [6.764964, 1.253062, 9.271851], [0.616074, 3.280056, 8.674026], [6.764659, 5.352484, 8.154201], [0.616074, 0.03546, 7.539109], [6.765157, 2.035796, 6.894836], [0.616074, 4.152599, 6.396], [6.765263, 6.145097, 5.905743], [0.616074, 2.457515, 4.850134]]}}, {"cell": "Σ9(221) tilt boundary with one V", "site": "in place of one Ni, 0.1 Å from site 6, with like sites only 2.45 Å apart, 12 neighbours at 2.42–2.52 Å and the next at 3.41, -0.6 µB", "energy_from_the_grain_eV": -0.197, "dft_version": "0.2.0", "k_mesh": [5, 5, 2], "energy_eV": -558210.8974597224, "stress_GPa": [[1.1435, -0.0, -0.0], [-0.0, -0.4604, 0.1069], [-0.0, 0.1069, -0.7235]], "total_site_moment_bohr_magnetons": 72.86, "start_made_by": "relaxation in the learned potential PET-OMat", "start_angstrom": {"symbols": ["Ni", "Ni", "Ni", "Ni", "Ni", "Ni", "Ni", "Ni", "Ni", "Ni", "Ni", "Ni", "Ni", "Ni", "Ni", "Ni", "Ni", "Ni", "Ni", "Ni", "Ni", "Ni", "Ni", "Ni", "Ni", "Ni", "Ni", "Ni", "Ni", "Ni", "Ni", "Ni", "Ni", "Ni", "Ni", "Ni", "Ni", "Ni", "Ni", "Ni", "Ni", "Ni", "Ni", "Ni", "Ni", "Ni", "Ni", "Ni", "Ni", "Ni", "Ni", "Ni", "V", "Ni", "Ni", "Ni", "Ni", "Ni", "Ni", "Ni", "Ni", "Ni", "Ni", "Ni", "Ni", "Ni", "Ni", "Ni", "Ni", "Ni", "Ni", "Ni", "Ni", "Ni", "Ni", "Ni", "Ni", "Ni", "Ni", "Ni", "Ni", "Ni", "Ni", "Ni", "Ni", "Ni", "Ni", "Ni", "Ni", "Ni", "Ni", "Ni", "Ni", "Ni", "Ni", "Ni"], "cell": [[7.378801, 0.0, 0.0], [0.0, 7.378801, 0.0], [0.0, 0.0, 19.057389]], "positions": [[3.074948, 4.949472, 14.378508], [4.305475, 1.272732, 15.443616], [3.073685, 3.257192, 15.929029], [4.305475, 5.364861, 16.430621], [3.077567, 7.371568, 17.066409], [4.305475, 2.056237, 17.687831], [3.074798, 4.12887, 18.205333], [4.305475, 6.158802, 18.802087], [0.616074, 0.81666, 0.336913], [1.845587, 2.900503, 0.891119], [0.616074, 4.9367, 1.483613], [1.845939, 6.966401, 2.083675], [0.616074, 1.662815, 2.599846], [1.845303, 3.722492, 3.217196], [0.616074, 5.722855, 3.859471], [1.846098, 0.462026, 4.357226], [1.850695, 6.952206, 13.887152], [3.074744, 1.71192, 13.395458], [1.834019, 3.686484, 12.743728], [3.077882, 5.749844, 12.127467], [1.862373, 0.451562, 11.615019], [3.07752, 2.479632, 11.013192], [1.83847, 4.532075, 10.412992], [3.080495, 6.605041, 9.867668], [1.845434, 1.257524, 9.271629], [3.075593, 3.288335, 8.670055], [1.839522, 5.353346, 8.141495], [3.076166, 0.039588, 7.539081], [1.847516, 2.039461, 6.897398], [3.076605, 4.155672, 6.389346], [1.845973, 6.148209, 5.903013], [3.073414, 2.45497, 4.847763], [5.536001, 4.949472, 14.378508], [6.766986, 1.259549, 15.439881], [5.537264, 3.257192, 15.929029], [6.76449, 5.373868, 16.4238], [5.533383, 7.371568, 17.066409], [6.766098, 2.054459, 17.683847], [5.536151, 4.12887, 18.205333], [6.764706, 6.158828, 18.801062], [3.075586, 0.816813, 0.336274], [4.305475, 2.900768, 0.893787], [3.075513, 4.937227, 1.485729], [4.305475, 6.967214, 2.084922], [3.07548, 1.662803, 2.600029], [4.305475, 3.722703, 3.217412], [3.076249, 5.722659, 3.861704], [4.305475, 0.464558, 4.361096], [4.305475, 6.955797, 13.899175], [5.536205, 1.71192, 13.395458], [4.305475, 3.696073, 12.738805], [5.533067, 5.749844, 12.127467], [4.305475, 0.456992, 11.652591], [5.53343, 2.479632, 11.013192], [4.305475, 4.518086, 10.414646], [5.530455, 6.605041, 9.867668], [4.305475, 1.260041, 9.275697], [5.535357, 3.288335, 8.670055], [4.305475, 5.360309, 8.153547], [5.534783, 0.039588, 7.539081], [4.305475, 2.041252, 6.882241], [5.534345, 4.155672, 6.389346], [4.305475, 6.149135, 5.906324], [5.537535, 2.45497, 4.847763], [0.616074, 4.963096, 14.377519], [1.843964, 1.259549, 15.439881], [0.616074, 3.256871, 15.917035], [1.846459, 5.373868, 16.4238], [0.616074, 7.370319, 17.071962], [1.844851, 2.054459, 17.683847], [0.616074, 4.128834, 18.198876], [1.846243, 6.158828, 18.801062], [5.535363, 0.816813, 0.336274], [6.765362, 2.900503, 0.891119], [5.535436, 4.937227, 1.485729], [6.76501, 6.966401, 2.083675], [5.53547, 1.662803, 2.600029], [6.765647, 3.722492, 3.217196], [5.534701, 5.722659, 3.861704], [6.764852, 0.462026, 4.357226], [6.760255, 6.952206, 13.887152], [0.616074, 1.68295, 13.390511], [6.77693, 3.686484, 12.743728], [0.616074, 5.758075, 12.127605], [6.748576, 0.451562, 11.615019], [0.616074, 2.480794, 11.008201], [6.772479, 4.532075, 10.412992], [0.616074, 6.608426, 9.858555], [6.765515, 1.257524, 9.271629], [0.616074, 3.286903, 8.67064], [6.771428, 5.353346, 8.141495], [0.616074, 0.040438, 7.534749], [6.763433, 2.039461, 6.897398], [0.616074, 4.150815, 6.381456], [6.764976, 6.148209, 5.903013], [0.616074, 2.450222, 4.849861]]}, "relaxed_by_dft_angstrom": {"symbols": ["Ni", "Ni", "Ni", "Ni", "Ni", "Ni", "Ni", "Ni", "Ni", "Ni", "Ni", "Ni", "Ni", "Ni", "Ni", "Ni", "Ni", "Ni", "Ni", "Ni", "Ni", "Ni", "Ni", "Ni", "Ni", "Ni", "Ni", "Ni", "Ni", "Ni", "Ni", "Ni", "Ni", "Ni", "Ni", "Ni", "Ni", "Ni", "Ni", "Ni", "Ni", "Ni", "Ni", "Ni", "Ni", "Ni", "Ni", "Ni", "Ni", "Ni", "Ni", "Ni", "V", "Ni", "Ni", "Ni", "Ni", "Ni", "Ni", "Ni", "Ni", "Ni", "Ni", "Ni", "Ni", "Ni", "Ni", "Ni", "Ni", "Ni", "Ni", "Ni", "Ni", "Ni", "Ni", "Ni", "Ni", "Ni", "Ni", "Ni", "Ni", "Ni", "Ni", "Ni", "Ni", "Ni", "Ni", "Ni", "Ni", "Ni", "Ni", "Ni", "Ni", "Ni", "Ni", "Ni"], "cell": [[7.378801, 0.0, 0.0], [0.0, 7.378801, 0.0], [0.0, 0.0, 19.057389]], "positions": [[3.076057, 4.95053, 14.377912], [4.305475, 1.271052, 15.437968], [3.07302, 3.254426, 15.925146], [4.305475, 5.363696, 16.429711], [3.077987, 7.372059, 17.067269], [4.305475, 2.056251, 17.685865], [3.074343, 4.128257, 18.202747], [4.305475, 6.157304, 18.801156], [0.616074, 0.81576, 0.336463], [1.845283, 2.900145, 0.891109], [0.616074, 4.93658, 1.484206], [1.846204, 6.965807, 2.083757], [0.616074, 1.662495, 2.599498], [1.845587, 3.722378, 3.217549], [0.616074, 5.722107, 3.859742], [1.845558, 0.462923, 4.356881], [1.849843, 6.949291, 13.894564], [3.068442, 1.72156, 13.403981], [1.831524, 3.68816, 12.744646], [3.07391, 5.747928, 12.125147], [1.858561, 0.452126, 11.613857], [3.074394, 2.482632, 11.012825], [1.837301, 4.531666, 10.414956], [3.078021, 6.602957, 9.864029], [1.842421, 1.258876, 9.267837], [3.076054, 3.288184, 8.669973], [1.838719, 5.351014, 8.14295], [3.076469, 0.038412, 7.540184], [1.848078, 2.038382, 6.895404], [3.076839, 4.156664, 6.389933], [1.846534, 6.149153, 5.902707], [3.074405, 2.454582, 4.848146], [5.534892, 4.95053, 14.377912], [6.768496, 1.257703, 15.439161], [5.537929, 3.254426, 15.925146], [6.763282, 5.373385, 16.422872], [5.532962, 7.372059, 17.067269], [6.766056, 2.054353, 17.683314], [5.536607, 4.128257, 18.202747], [6.76481, 6.157978, 18.800195], [3.075725, 0.815951, 0.335348], [4.305475, 2.900686, 0.891888], [3.075158, 4.936688, 1.485059], [4.305475, 6.966759, 2.084603], [3.075479, 1.662508, 2.59985], [4.305475, 3.722567, 3.216922], [3.076373, 5.722418, 3.861887], [4.305475, 0.463605, 4.360746], [4.305475, 6.950792, 13.905801], [5.542507, 1.72156, 13.403981], [4.305475, 3.701466, 12.740479], [5.53704, 5.747928, 12.125147], [4.305475, 0.463302, 11.660523], [5.536555, 2.482632, 11.012825], [4.305475, 4.51218, 10.414089], [5.532929, 6.602957, 9.864029], [4.305475, 1.259902, 9.267446], [5.534895, 3.288184, 8.669973], [4.305475, 5.361724, 8.15557], [5.534481, 0.038412, 7.540184], [4.305475, 2.041887, 6.880339], [5.534111, 4.156664, 6.389933], [4.305475, 6.148774, 5.905964], [5.536544, 2.454582, 4.848146], [0.616074, 4.963274, 14.378018], [1.842453, 1.257703, 15.439161], [0.616074, 3.25688, 15.916291], [1.847667, 5.373385, 16.422872], [0.616074, 7.370148, 17.072631], [1.844894, 2.054353, 17.683314], [0.616074, 4.128966, 18.198765], [1.846139, 6.157978, 18.800195], [5.535224, 0.815951, 0.335348], [6.765667, 2.900145, 0.891109], [5.535791, 4.936688, 1.485059], [6.764745, 6.965807, 2.083757], [5.53547, 1.662508, 2.59985], [6.765363, 3.722378, 3.217549], [5.534577, 5.722418, 3.861887], [6.765392, 0.462923, 4.356881], [6.761106, 6.949291, 13.894564], [0.616074, 1.686613, 13.389456], [6.779425, 3.68816, 12.744646], [0.616074, 5.761435, 12.130069], [6.752389, 0.452126, 11.613857], [0.616074, 2.479495, 11.009072], [6.773648, 4.531666, 10.414956], [0.616074, 6.607026, 9.862345], [6.768529, 1.258876, 9.267837], [0.616074, 3.288132, 8.669902], [6.77223, 5.351014, 8.14295], [0.616074, 0.038432, 7.535644], [6.762872, 2.038382, 6.895404], [0.616074, 4.153889, 6.384427], [6.764416, 6.149153, 5.902707], [0.616074, 2.45216, 4.849778]]}}, {"cell": "Σ9(221) tilt boundary with one V", "site": "in place of one Ni, 0.0 Å from site 5, with like sites only 2.46 Å apart, 12 neighbours at 2.38–2.50 Å and the next at 3.41, -0.6 µB", "energy_from_the_grain_eV": -0.006, "dft_version": "0.2.0", "k_mesh": [5, 5, 2], "energy_eV": -558210.7065139946, "stress_GPa": [[1.0708, -0.0, -0.0], [-0.0, -0.5856, -0.0827], [-0.0, -0.0827, -0.735]], "total_site_moment_bohr_magnetons": 72.73, "start_made_by": "relaxation in the learned potential PET-OMat", "start_angstrom": {"symbols": ["Ni", "Ni", "Ni", "Ni", "Ni", "Ni", "Ni", "Ni", "Ni", "Ni", "Ni", "Ni", "Ni", "Ni", "Ni", "Ni", "Ni", "Ni", "Ni", "V", "Ni", "Ni", "Ni", "Ni", "Ni", "Ni", "Ni", "Ni", "Ni", "Ni", "Ni", "Ni", "Ni", "Ni", "Ni", "Ni", "Ni", "Ni", "Ni", "Ni", "Ni", "Ni", "Ni", "Ni", "Ni", "Ni", "Ni", "Ni", "Ni", "Ni", "Ni", "Ni", "Ni", "Ni", "Ni", "Ni", "Ni", "Ni", "Ni", "Ni", "Ni", "Ni", "Ni", "Ni", "Ni", "Ni", "Ni", "Ni", "Ni", "Ni", "Ni", "Ni", "Ni", "Ni", "Ni", "Ni", "Ni", "Ni", "Ni", "Ni", "Ni", "Ni", "Ni", "Ni", "Ni", "Ni", "Ni", "Ni", "Ni", "Ni", "Ni", "Ni", "Ni", "Ni", "Ni", "Ni"], "cell": [[7.378801, 0.0, 0.0], [0.0, 7.378801, 0.0], [0.0, 0.0, 19.057389]], "positions": [[3.075674, 4.951883, 14.394897], [4.299541, 1.299416, 15.434405], [3.075674, 3.270568, 15.946085], [4.308716, 5.389211, 16.424912], [3.075674, 7.389457, 17.060787], [4.30603, 2.067417, 17.690745], [3.075674, 4.145464, 18.206667], [4.305457, 6.17471, 18.798196], [0.616114, 0.82837, 0.336221], [1.845843, 2.911933, 0.89409], [0.615794, 4.949621, 1.482138], [1.845641, 6.977947, 2.083589], [0.616126, 1.670706, 2.601319], [1.846186, 3.732659, 3.21611], [0.615613, 5.732675, 3.856165], [1.845993, 0.466647, 4.365381], [1.823778, 6.939046, 13.924875], [3.075674, 1.667042, 13.383872], [1.847997, 3.675023, 12.739283], [3.075674, 5.766504, 12.159673], [1.844768, 0.439659, 11.619893], [3.075674, 2.465233, 11.007815], [1.851561, 4.508795, 10.42571], [3.075674, 6.588803, 9.874735], [1.846229, 1.245727, 9.26775], [3.075674, 3.276151, 8.672602], [1.846547, 5.350565, 8.154214], [3.075674, 0.035421, 7.518405], [1.845784, 2.031491, 6.890745], [3.075674, 4.148648, 6.399059], [1.845099, 6.136472, 5.901324], [3.075674, 2.460489, 4.848155], [5.534004, 4.936893, 14.37254], [6.765075, 1.273048, 15.430565], [5.538121, 3.267571, 15.937151], [6.765075, 5.390384, 16.416531], [5.53348, 7.390399, 17.061018], [6.765075, 2.065049, 17.685741], [5.535897, 4.14422, 18.203296], [6.765075, 6.174694, 18.795617], [3.075674, 0.827904, 0.337496], [4.305505, 2.911933, 0.89409], [3.075674, 4.949905, 1.483292], [4.305708, 6.977947, 2.083589], [3.075674, 1.670933, 2.602857], [4.305163, 3.732659, 3.21611], [3.075674, 5.733103, 3.856038], [4.305356, 0.466647, 4.365381], [4.327571, 6.939046, 13.924875], [5.543926, 1.663857, 13.384464], [4.303352, 3.675023, 12.739283], [5.517946, 5.743563, 12.131518], [4.306581, 0.439659, 11.619893], [5.542628, 2.481239, 11.000485], [4.299788, 4.508795, 10.42571], [5.53546, 6.588153, 9.864833], [4.30512, 1.245727, 9.26775], [5.54203, 3.268134, 8.656557], [4.304802, 5.350565, 8.154214], [5.533241, 0.028579, 7.536648], [4.305565, 2.031491, 6.890745], [5.536431, 4.149402, 6.394789], [4.30625, 6.136472, 5.901324], [5.533505, 2.461363, 4.845035], [0.617345, 4.936893, 14.37254], [1.851808, 1.299416, 15.434405], [0.613228, 3.267571, 15.937151], [1.842633, 5.389211, 16.424912], [0.617869, 7.390399, 17.061018], [1.845318, 2.067417, 17.690745], [0.615452, 4.14422, 18.203296], [1.845892, 6.17471, 18.798196], [5.535235, 0.82837, 0.336221], [6.765075, 2.91134, 0.891758], [5.535555, 4.949621, 1.482138], [6.765075, 6.978219, 2.08334], [5.535223, 1.670706, 2.601319], [6.765075, 3.732081, 3.215043], [5.535736, 5.732675, 3.856165], [6.765075, 0.469104, 4.365334], [6.765075, 6.932034, 13.891537], [0.607423, 1.663857, 13.384464], [6.765075, 3.677505, 12.737736], [0.633403, 5.743563, 12.131518], [6.765075, 0.438692, 11.60818], [0.608721, 2.481239, 11.000485], [6.765075, 4.514773, 10.413146], [0.615888, 6.588153, 9.864833], [6.765075, 1.2434, 9.268353], [0.609319, 3.268134, 8.656557], [6.765075, 5.351113, 8.152329], [0.618107, 0.028579, 7.536648], [6.765075, 2.020771, 6.877396], [0.614918, 4.149402, 6.394789], [6.765075, 6.14088, 5.90194], [0.617844, 2.461363, 4.845035]]}, "relaxed_by_dft_angstrom": {"symbols": ["Ni", "Ni", "Ni", "Ni", "Ni", "Ni", "Ni", "Ni", "Ni", "Ni", "Ni", "Ni", "Ni", "Ni", "Ni", "Ni", "Ni", "Ni", "Ni", "V", "Ni", "Ni", "Ni", "Ni", "Ni", "Ni", "Ni", "Ni", "Ni", "Ni", "Ni", "Ni", "Ni", "Ni", "Ni", "Ni", "Ni", "Ni", "Ni", "Ni", "Ni", "Ni", "Ni", "Ni", "Ni", "Ni", "Ni", "Ni", "Ni", "Ni", "Ni", "Ni", "Ni", "Ni", "Ni", "Ni", "Ni", "Ni", "Ni", "Ni", "Ni", "Ni", "Ni", "Ni", "Ni", "Ni", "Ni", "Ni", "Ni", "Ni", "Ni", "Ni", "Ni", "Ni", "Ni", "Ni", "Ni", "Ni", "Ni", "Ni", "Ni", "Ni", "Ni", "Ni", "Ni", "Ni", "Ni", "Ni", "Ni", "Ni", "Ni", "Ni", "Ni", "Ni", "Ni", "Ni"], "cell": [[7.378801, 0.0, 0.0], [0.0, 7.378801, 0.0], [0.0, 0.0, 19.057389]], "positions": [[3.075674, 4.953681, 14.40225], [4.297946, 1.293794, 15.433921], [3.075674, 3.271096, 15.944829], [4.308792, 5.391008, 16.423808], [3.075674, 7.391312, 17.065802], [4.30671, 2.068587, 17.688914], [3.075674, 4.145911, 18.207583], [4.3055, 6.174281, 18.798677], [0.616399, 0.828461, 0.336479], [1.84543, 2.9132, 0.894021], [0.615588, 4.949497, 1.483225], [1.84579, 6.977576, 2.084125], [0.616321, 1.671463, 2.601044], [1.845722, 3.732749, 3.218185], [0.615481, 5.732773, 3.857605], [1.846448, 0.467044, 4.362844], [1.819979, 6.941387, 13.923341], [3.075674, 1.666694, 13.38802], [1.845007, 3.667752, 12.743677], [3.075674, 5.764345, 12.161487], [1.842484, 0.445488, 11.612893], [3.075674, 2.462184, 11.009844], [1.847581, 4.501696, 10.420382], [3.075674, 6.586796, 9.869855], [1.846514, 1.245865, 9.269441], [3.075674, 3.27773, 8.669297], [1.847133, 5.349762, 8.153701], [3.075674, 0.036938, 7.51852], [1.846383, 2.031544, 6.891163], [3.075674, 4.150699, 6.393535], [1.84506, 6.139833, 5.901911], [3.075674, 2.458718, 4.848004], [5.535694, 4.939756, 14.373486], [6.765075, 1.277579, 15.434366], [5.53663, 3.267266, 15.934308], [6.765075, 5.390136, 16.415529], [5.534521, 7.391076, 17.063248], [6.765075, 2.066258, 17.687506], [5.535756, 4.14494, 18.201477], [6.765075, 6.174232, 18.796722], [3.075674, 0.829467, 0.338313], [4.305918, 2.9132, 0.894021], [3.075674, 4.949589, 1.485247], [4.305558, 6.977576, 2.084125], [3.075674, 1.67213, 2.601765], [4.305627, 3.732749, 3.218185], [3.075674, 5.73282, 3.857708], [4.3049, 0.467044, 4.362844], [4.33137, 6.941387, 13.923341], [5.545904, 1.66205, 13.385728], [4.306342, 3.667752, 12.743677], [5.522344, 5.740643, 12.130142], [4.308864, 0.445488, 11.612893], [5.543968, 2.481967, 11.003027], [4.303768, 4.501696, 10.420382], [5.539114, 6.586961, 9.862331], [4.304834, 1.245865, 9.269441], [5.54281, 3.266722, 8.654816], [4.304216, 5.349762, 8.153701], [5.533234, 0.029468, 7.537125], [4.304965, 2.031544, 6.891163], [5.53572, 4.151351, 6.392991], [4.306289, 6.139833, 5.901911], [5.534138, 2.459503, 4.846502], [0.615655, 4.939756, 14.373486], [1.853403, 1.293794, 15.433921], [0.614718, 3.267266, 15.934308], [1.842557, 5.391008, 16.423808], [0.616827, 7.391076, 17.063248], [1.844638, 2.068587, 17.688914], [0.615593, 4.14494, 18.201477], [1.845849, 6.174281, 18.798677], [5.53495, 0.828461, 0.336479], [6.765075, 2.91253, 0.891674], [5.535761, 4.949497, 1.483225], [6.765075, 6.978362, 2.084064], [5.535028, 1.671463, 2.601044], [6.765075, 3.732041, 3.216647], [5.535868, 5.732773, 3.857605], [6.765075, 0.468896, 4.364136], [6.765075, 6.935011, 13.891529], [0.605445, 1.66205, 13.385728], [6.765075, 3.67657, 12.738358], [0.629005, 5.740643, 12.130142], [6.765075, 0.438173, 11.608717], [0.607381, 2.481967, 11.003027], [6.765075, 4.511533, 10.413777], [0.612235, 6.586961, 9.862331], [6.765075, 1.24431, 9.2687], [0.608539, 3.266722, 8.654816], [6.765075, 5.350124, 8.152176], [0.618114, 0.029468, 7.537125], [6.765075, 2.023962, 6.879978], [0.615628, 4.151351, 6.392991], [6.765075, 6.142766, 5.902763], [0.617211, 2.459503, 4.846502]]}}, {"cell": "clean Σ5(100) twist boundary", "dft_version": "0.2.0", "k_mesh": [4, 4, 2], "energy_eV": -584519.1276178955, "stress_GPa": [[1.8382, 0.0, -0.0], [0.0, 1.8382, -0.0], [-0.0, -0.0, 0.2944]], "total_site_moment_bohr_magnetons": 81.76, "start_made_by": "relaxation in the learned potential PET-OMat", "start_angstrom": {"symbols": ["Ni", "Ni", "Ni", "Ni", "Ni", "Ni", "Ni", "Ni", "Ni", "Ni", "Ni", "Ni", "Ni", "Ni", "Ni", "Ni", "Ni", "Ni", "Ni", "Ni", "Ni", "Ni", "Ni", "Ni", "Ni", "Ni", "Ni", "Ni", "Ni", "Ni", "Ni", "Ni", "Ni", "Ni", "Ni", "Ni", "Ni", "Ni", "Ni", "Ni", "Ni", "Ni", "Ni", "Ni", "Ni", "Ni", "Ni", "Ni", "Ni", "Ni", "Ni", "Ni", "Ni", "Ni", "Ni", "Ni", "Ni", "Ni", "Ni", "Ni", "Ni", "Ni", "Ni", "Ni", "Ni", "Ni", "Ni", "Ni", "Ni", "Ni", "Ni", "Ni", "Ni", "Ni", "Ni", "Ni", "Ni", "Ni", "Ni", "Ni", "Ni", "Ni", "Ni", "Ni", "Ni", "Ni", "Ni", "Ni", "Ni", "Ni", "Ni", "Ni", "Ni", "Ni", "Ni", "Ni", "Ni", "Ni", "Ni", "Ni"], "cell": [[7.378801, -2.4596, 0.0], [2.4596, 7.378801, 0.0], [0.0, 0.0, 17.910358]], "positions": [[7.440753, 2.481685, 14.490384], [2.401467, 2.464454, 14.490384], [2.470125, 4.872627, 14.490384], [4.92111, 2.47307, 14.270208], [7.372094, 0.073512, 14.490384], [8.627154, 3.716359, 16.165516], [3.704799, 3.686226, 16.165516], [6.13742, 1.259913, 16.165516], [1.215066, 1.22978, 16.165516], [8.61051, 1.243269, 16.227133], [7.38071, -2.446131, 0.010575], [7.368825, 0.003515, 0.010575], [7.370756, 2.484954, 0.010575], [2.471463, 2.461185, 0.010575], [2.473394, 4.942624, 0.010575], [1.215066, 1.22978, 1.765991], [8.61051, 1.243269, 1.704374], [8.627154, 3.716359, 1.765991], [3.704799, 3.686226, 1.765991], [6.13742, 1.259913, 1.765991], [2.401467, 2.464454, 3.441123], [2.470125, 4.872627, 3.441123], [7.38071, -2.446131, 3.661299], [7.372094, 0.073512, 3.441123], [7.440753, 2.481685, 3.441123], [2.750388, 5.713415, 12.396301], [7.091832, -0.767276, 12.396301], [6.599965, 2.761948, 12.396301], [8.61051, 1.243269, 12.616478], [3.242254, 2.184191, 12.396301], [6.909568, 1.00253, 10.72117], [1.472448, 2.001927, 10.72117], [8.369771, 2.944212, 10.72117], [2.932652, 3.943609, 10.72117], [7.38071, -2.446131, 10.659552], [8.61051, 1.243269, 8.965753], [3.184296, 2.223574, 8.965753], [2.711005, 5.655456, 8.965753], [7.131214, -0.709317, 8.965753], [6.657924, 2.722565, 8.965753], [2.932652, 3.943609, 7.210337], [4.92111, 2.47307, 7.271954], [6.909568, 1.00253, 7.210337], [1.472448, 2.001927, 7.210337], [8.369771, 2.944212, 7.210337], [7.091832, -0.767276, 5.535205], [6.599965, 2.761948, 5.535205], [8.61051, 1.243269, 5.315029], [3.242254, 2.184191, 5.535205], [2.750388, 5.713415, 5.535205], [2.521552, 0.022085, 14.490384], [7.320667, 4.924054, 14.490384], [4.929725, -0.046574, 14.490384], [7.38071, -2.446131, 14.270208], [4.912494, 4.992713, 14.490384], [3.707953, 1.256759, 16.165516], [6.164399, -1.232974, 16.165516], [3.67782, 6.179113, 16.165516], [6.134266, 3.68938, 16.165516], [3.69131, -1.216331, 16.227133], [4.92111, 2.47307, 0.010575], [4.909225, 4.922716, 0.010575], [2.451556, 0.025354, 0.010575], [7.390664, 4.920785, 0.010575], [4.932995, 0.023423, 0.010575], [6.134266, 3.68938, 1.765991], [3.69131, -1.216331, 1.704374], [3.707953, 1.256759, 1.765991], [6.164399, -1.232974, 1.765991], [3.67782, 6.179113, 1.765991], [7.320667, 4.924054, 3.441123], [4.929725, -0.046574, 3.441123], [4.92111, 2.47307, 3.661299], [4.912494, 4.992713, 3.441123], [2.521552, 0.022085, 3.441123], [5.209988, 0.794214, 12.396301], [4.632232, 4.151925, 12.396301], [1.680764, 0.302347, 12.396301], [3.69131, -1.216331, 12.616478], [8.161455, 4.643792, 12.396301], [4.449968, 5.921731, 10.72117], [6.391649, 4.461528, 10.72117], [3.450571, 0.484611, 10.72117], [5.392252, -0.975592, 10.72117], [4.92111, 2.47307, 10.659552], [3.69131, -1.216331, 8.965753], [8.103496, 4.683174, 8.965753], [5.170605, 0.736255, 8.965753], [4.671614, 4.209884, 8.965753], [1.738723, 0.262965, 8.965753], [5.392252, -0.975592, 7.210337], [7.38071, -2.446131, 7.271954], [4.449968, 5.921731, 7.210337], [6.391649, 4.461528, 7.210337], [3.450571, 0.484611, 7.210337], [4.632232, 4.151925, 5.535205], [1.680764, 0.302347, 5.535205], [3.69131, -1.216331, 5.315029], [8.161455, 4.643792, 5.535205], [5.209988, 0.794214, 5.535205]]}, "relaxed_by_dft_angstrom": {"symbols": ["Ni", "Ni", "Ni", "Ni", "Ni", "Ni", "Ni", "Ni", "Ni", "Ni", "Ni", "Ni", "Ni", "Ni", "Ni", "Ni", "Ni", "Ni", "Ni", "Ni", "Ni", "Ni", "Ni", "Ni", "Ni", "Ni", "Ni", "Ni", "Ni", "Ni", "Ni", "Ni", "Ni", "Ni", "Ni", "Ni", "Ni", "Ni", "Ni", "Ni", "Ni", "Ni", "Ni", "Ni", "Ni", "Ni", "Ni", "Ni", "Ni", "Ni", "Ni", "Ni", "Ni", "Ni", "Ni", "Ni", "Ni", "Ni", "Ni", "Ni", "Ni", "Ni", "Ni", "Ni", "Ni", "Ni", "Ni", "Ni", "Ni", "Ni", "Ni", "Ni", "Ni", "Ni", "Ni", "Ni", "Ni", "Ni", "Ni", "Ni", "Ni", "Ni", "Ni", "Ni", "Ni", "Ni", "Ni", "Ni", "Ni", "Ni", "Ni", "Ni", "Ni", "Ni", "Ni", "Ni", "Ni", "Ni", "Ni", "Ni"], "cell": [[7.378801, -2.4596, 0.0], [2.4596, 7.378801, 0.0], [0.0, 0.0, 17.910358]], "positions": [[7.438631, 2.476388, 14.48722], [2.403589, 2.469751, 14.48722], [2.464828, 4.874749, 14.48722], [4.92111, 2.47307, 14.270593], [7.377391, 0.07139, 14.48722], [8.626785, 3.713868, 16.164908], [3.702307, 3.686595, 16.164908], [6.139912, 1.259544, 16.164908], [1.215434, 1.232271, 16.164908], [8.61051, 1.24327, 16.226609], [7.38071, -2.446131, 0.010574], [7.368129, 0.004478, 0.010574], [7.371718, 2.485651, 0.010574], [2.470501, 2.460488, 0.010574], [2.474091, 4.941661, 0.010574], [1.215434, 1.232271, 1.766598], [8.61051, 1.24327, 1.704898], [8.626785, 3.713868, 1.766598], [3.702307, 3.686595, 1.766598], [6.139912, 1.259544, 1.766598], [2.403589, 2.469751, 3.444287], [2.464828, 4.874749, 3.444287], [7.38071, -2.446131, 3.660914], [7.377391, 0.07139, 3.444287], [7.438631, 2.476388, 3.444287], [2.744877, 5.714895, 12.399466], [7.097343, -0.768756, 12.399466], [6.598485, 2.756437, 12.399466], [8.61051, 1.24327, 12.616093], [3.243735, 2.189702, 12.399466], [6.907353, 1.003731, 10.721777], [1.471248, 1.999712, 10.721777], [8.370971, 2.946427, 10.721777], [2.934866, 3.942408, 10.721777], [7.38071, -2.446131, 10.660077], [8.61051, 1.24327, 8.965753], [3.184647, 2.222439, 8.965753], [2.71214, 5.655807, 8.965753], [7.13008, -0.709668, 8.965753], [6.657572, 2.7237, 8.965753], [2.934866, 3.942408, 7.209729], [4.92111, 2.47307, 7.27143], [6.907353, 1.003731, 7.209729], [1.471248, 1.999712, 7.209729], [8.370971, 2.946427, 7.209729], [7.097343, -0.768756, 5.532041], [6.598485, 2.756437, 5.532041], [8.61051, 1.24327, 5.315414], [3.243735, 2.189702, 5.532041], [2.744877, 5.714895, 5.532041], [2.51943, 0.016788, 14.48722], [7.322789, 4.929351, 14.48722], [4.924429, -0.044452, 14.48722], [7.38071, -2.446131, 14.270593], [4.917791, 4.990591, 14.48722], [3.707585, 1.254267, 16.164908], [6.161908, -1.232606, 16.164908], [3.680312, 6.178745, 16.164908], [6.134635, 3.691872, 16.164908], [3.69131, -1.216331, 16.226609], [4.92111, 2.47307, 0.010574], [4.908528, 4.923678, 0.010574], [2.452518, 0.026051, 0.010574], [7.389702, 4.920088, 0.010574], [4.933691, 0.022461, 0.010574], [6.134635, 3.691872, 1.766598], [3.69131, -1.216331, 1.704898], [3.707585, 1.254267, 1.766598], [6.161908, -1.232606, 1.766598], [3.680312, 6.178745, 1.766598], [7.322789, 4.929351, 3.444287], [4.924429, -0.044452, 3.444287], [4.92111, 2.47307, 3.660914], [4.917791, 4.990591, 3.444287], [2.51943, 0.016788, 3.444287], [5.204477, 0.795695, 12.399466], [4.637742, 4.150444, 12.399466], [1.679284, 0.296837, 12.399466], [3.69131, -1.216331, 12.616093], [8.162935, 4.649302, 12.399466], [4.447753, 5.922931, 10.721777], [6.390448, 4.459313, 10.721777], [3.451771, 0.486826, 10.721777], [5.394467, -0.976792, 10.721777], [4.92111, 2.47307, 10.660077], [3.69131, -1.216331, 8.965753], [8.103848, 4.68204, 8.965753], [5.17174, 0.736607, 8.965753], [4.670479, 4.209532, 8.965753], [1.738372, 0.264099, 8.965753], [5.394467, -0.976792, 7.209729], [7.38071, -2.446131, 7.27143], [4.447753, 5.922931, 7.209729], [6.390448, 4.459313, 7.209729], [3.451771, 0.486826, 7.209729], [4.637742, 4.150444, 5.532041], [1.679284, 0.296837, 5.532041], [3.69131, -1.216331, 5.315414], [8.162935, 4.649302, 5.532041], [5.204477, 0.795695, 5.532041]]}}, {"cell": "Σ5(100) twist boundary with one V", "site": "in place of one Ni, 0.1 Å from site 3, with like sites only 2.43 Å apart, 12 neighbours at 2.39–2.54 Å and the next at 3.43, -0.7 µB", "energy_from_the_grain_eV": -0.14, "dft_version": "0.2.0", "k_mesh": [4, 4, 2], "energy_eV": -581591.4603644232, "stress_GPa": [[1.5496, 0.006, 0.0982], [0.006, 1.594, 0.1774], [0.0982, 0.1774, 0.0432]], "total_site_moment_bohr_magnetons": 77.78, "start_made_by": "relaxation in the learned potential PET-OMat", "start_angstrom": {"symbols": ["Ni", "Ni", "Ni", "Ni", "Ni", "Ni", "Ni", "Ni", "Ni", "Ni", "Ni", "Ni", "Ni", "Ni", "Ni", "Ni", "Ni", "Ni", "Ni", "Ni", "Ni", "Ni", "Ni", "Ni", "Ni", "Ni", "Ni", "Ni", "Ni", "Ni", "Ni", "Ni", "Ni", "Ni", "Ni", "Ni", "Ni", "Ni", "Ni", "Ni", "Ni", "Ni", "Ni", "Ni", "Ni", "Ni", "Ni", "Ni", "Ni", "Ni", "Ni", "Ni", "Ni", "Ni", "Ni", "Ni", "Ni", "Ni", "Ni", "Ni", "Ni", "Ni", "Ni", "Ni", "Ni", "Ni", "Ni", "Ni", "Ni", "Ni", "Ni", "Ni", "Ni", "Ni", "Ni", "Ni", "Ni", "Ni", "Ni", "Ni", "Ni", "Ni", "V", "Ni", "Ni", "Ni", "Ni", "Ni", "Ni", "Ni", "Ni", "Ni", "Ni", "Ni", "Ni", "Ni", "Ni", "Ni", "Ni", "Ni"], "cell": [[7.378801, -2.4596, 0.0], [2.4596, 7.378801, 0.0], [0.0, 0.0, 17.910358]], "positions": [[7.413939, 2.435023, 14.503512], [2.371302, 2.42507, 14.483603], [2.442942, 4.847635, 14.48717], [4.905563, 2.468914, 14.280585], [7.352965, 0.041766, 14.499078], [8.603909, 3.680797, 16.174252], [3.677793, 3.656574, 16.166754], [6.116327, 1.230656, 16.173377], [1.192542, 1.200641, 16.177152], [8.592518, 1.20871, 16.231667], [7.358448, -2.475138, 0.017729], [7.346792, -0.024287, 0.016742], [7.353064, 2.457045, 0.016053], [2.452894, 2.432004, 0.015282], [2.452648, 4.911707, 0.016743], [1.197974, 1.206987, 1.768094], [8.595444, 1.213665, 1.708689], [8.607609, 3.68906, 1.773736], [3.6818, 3.659911, 1.77391], [6.118615, 1.233075, 1.767187], [2.384023, 2.437004, 3.460178], [2.446704, 4.854801, 3.449152], [7.370891, -2.454072, 3.663317], [7.359774, 0.050612, 3.441418], [7.417834, 2.442295, 3.434835], [2.771665, 5.738689, 12.417769], [7.124874, -0.742032, 12.391754], [6.624417, 2.817199, 12.412394], [8.606358, 1.263677, 12.61957], [3.266708, 2.261234, 12.401429], [6.915844, 1.051383, 10.725637], [1.488777, 2.028355, 10.718147], [8.39496, 2.981901, 10.729474], [2.945026, 3.970142, 10.722162], [7.421335, -2.425956, 10.664262], [8.629118, 1.279344, 8.966758], [3.208018, 2.250343, 8.973288], [2.735492, 5.686849, 8.96698], [7.150513, -0.676076, 8.968482], [6.681198, 2.761089, 8.967973], [2.951266, 3.984818, 7.204519], [4.944874, 2.502394, 7.27387], [6.937014, 1.039319, 7.201577], [1.493557, 2.030936, 7.21876], [8.391982, 2.980428, 7.205359], [7.119281, -0.740995, 5.543445], [6.618749, 2.794921, 5.521905], [8.621731, 1.262476, 5.314425], [3.263715, 2.228675, 5.543498], [2.76852, 5.745483, 5.518361], [2.489984, -0.025347, 14.506149], [7.302747, 4.886002, 14.484671], [4.900524, -0.071785, 14.492189], [7.351794, -2.465484, 14.295766], [4.896632, 4.966014, 14.498253], [3.685559, 1.226192, 16.165655], [6.136449, -1.262226, 16.171271], [3.656628, 6.14696, 16.175467], [6.112766, 3.663708, 16.173498], [3.673457, -1.249106, 16.232513], [4.898582, 2.444618, 0.015162], [4.887343, 4.89484, 0.016242], [2.435215, -0.002109, 0.015425], [7.370418, 4.892218, 0.017741], [4.912037, -0.005677, 0.015408], [6.115061, 3.66643, 1.768179], [3.67599, -1.244172, 1.71021], [3.68884, 1.22884, 1.774372], [6.141224, -1.258653, 1.775108], [3.660622, 6.152925, 1.76738], [7.300532, 4.895452, 3.45893], [4.907726, -0.065238, 3.454379], [4.909282, 2.463404, 3.663098], [4.898479, 4.970418, 3.442914], [2.49992, -0.015408, 3.439302], [5.242398, 0.834106, 12.430672], [4.670521, 4.190135, 12.387043], [1.699368, 0.341589, 12.417758], [3.703688, -1.197082, 12.615976], [8.195294, 4.692596, 12.399117], [4.480855, 5.962327, 10.728778], [6.426648, 4.508602, 10.719386], [3.482175, 0.527461, 10.768387], [5.416091, -0.92948, 10.728106], [4.943051, 2.51314, 10.66375], [3.714985, -1.176268, 8.968631], [8.132924, 4.716592, 8.969562], [5.189754, 0.774071, 8.97101], [4.691362, 4.243227, 8.966897], [1.766034, 0.295976, 8.970023], [5.413897, -0.942403, 7.215005], [7.394621, -2.418168, 7.266135], [4.467256, 5.956298, 7.211382], [6.413592, 4.483225, 7.209323], [3.472405, 0.519097, 7.209392], [4.659902, 4.176613, 5.544386], [1.699827, 0.337773, 5.529497], [3.697543, -1.197865, 5.322287], [8.181924, 4.691119, 5.53653], [5.225465, 0.82126, 5.527418]]}, "relaxed_by_dft_angstrom": {"symbols": ["Ni", "Ni", "Ni", "Ni", "Ni", "Ni", "Ni", "Ni", "Ni", "Ni", "Ni", "Ni", "Ni", "Ni", "Ni", "Ni", "Ni", "Ni", "Ni", "Ni", "Ni", "Ni", "Ni", "Ni", "Ni", "Ni", "Ni", "Ni", "Ni", "Ni", "Ni", "Ni", "Ni", "Ni", "Ni", "Ni", "Ni", "Ni", "Ni", "Ni", "Ni", "Ni", "Ni", "Ni", "Ni", "Ni", "Ni", "Ni", "Ni", "Ni", "Ni", "Ni", "Ni", "Ni", "Ni", "Ni", "Ni", "Ni", "Ni", "Ni", "Ni", "Ni", "Ni", "Ni", "Ni", "Ni", "Ni", "Ni", "Ni", "Ni", "Ni", "Ni", "Ni", "Ni", "Ni", "Ni", "Ni", "Ni", "Ni", "Ni", "Ni", "Ni", "V", "Ni", "Ni", "Ni", "Ni", "Ni", "Ni", "Ni", "Ni", "Ni", "Ni", "Ni", "Ni", "Ni", "Ni", "Ni", "Ni", "Ni"], "cell": [[7.378801, -2.4596, 0.0], [2.4596, 7.378801, 0.0], [0.0, 0.0, 17.910358]], "positions": [[7.4145, 2.429844, 14.505871], [2.365313, 2.415086, 14.481033], [2.442203, 4.841739, 14.486813], [4.905258, 2.462739, 14.280115], [7.349417, 0.037357, 14.502415], [8.603336, 3.678381, 16.173516], [3.675403, 3.651885, 16.164964], [6.115571, 1.228103, 16.175763], [1.188663, 1.194614, 16.179375], [8.59209, 1.203156, 16.231341], [7.355639, -2.479445, 0.019058], [7.344567, -0.028012, 0.017443], [7.3518, 2.454962, 0.016], [2.450991, 2.428628, 0.015202], [2.449678, 4.907872, 0.01697], [1.194522, 1.202547, 1.76882], [8.593421, 1.208158, 1.70889], [8.604919, 3.684933, 1.774656], [3.678885, 3.656114, 1.77487], [6.116375, 1.230177, 1.765769], [2.379213, 2.430136, 3.462868], [2.444282, 4.851167, 3.451673], [7.368792, -2.458194, 3.663315], [7.355118, 0.045227, 3.440126], [7.416536, 2.434976, 3.43445], [2.773368, 5.74448, 12.42089], [7.126779, -0.734026, 12.388836], [6.627468, 2.821279, 12.415544], [8.611831, 1.265282, 12.617555], [3.271922, 2.270138, 12.403902], [6.922281, 1.057352, 10.728831], [1.486793, 2.03556, 10.715497], [8.394529, 2.987356, 10.729565], [2.945523, 3.978257, 10.721725], [7.422517, -2.421333, 10.664647], [8.632488, 1.285196, 8.966961], [3.207163, 2.257937, 8.967719], [2.735081, 5.693516, 8.966038], [7.153298, -0.671004, 8.967553], [6.683629, 2.763235, 8.966781], [2.952366, 3.990391, 7.202333], [4.948008, 2.507389, 7.275352], [6.939618, 1.044109, 7.197102], [1.496034, 2.035925, 7.220255], [8.392451, 2.984611, 7.206654], [7.121764, -0.737421, 5.546031], [6.620182, 2.803311, 5.520426], [8.62262, 1.264098, 5.316935], [3.269236, 2.234287, 5.543293], [2.771769, 5.748374, 5.51776], [2.487373, -0.032451, 14.511263], [7.303546, 4.880396, 14.483682], [4.901275, -0.073089, 14.494206], [7.352901, -2.467546, 14.297147], [4.893198, 4.958407, 14.502866], [3.682348, 1.220492, 16.165811], [6.134508, -1.26563, 16.170741], [3.655451, 6.142959, 16.177577], [6.111641, 3.659872, 16.172645], [3.671493, -1.255145, 16.233729], [4.895741, 2.440072, 0.014046], [4.884925, 4.88937, 0.016966], [2.433087, -0.005788, 0.016459], [7.369104, 4.889145, 0.018465], [4.910349, -0.009786, 0.015159], [6.112985, 3.662333, 1.768277], [3.674184, -1.249643, 1.709878], [3.685489, 1.224606, 1.773134], [6.138364, -1.262545, 1.77662], [3.657539, 6.148935, 1.766396], [7.296772, 4.888442, 3.463028], [4.903511, -0.068852, 3.454083], [4.907643, 2.459339, 3.660933], [4.895552, 4.965589, 3.440066], [2.49604, -0.022086, 3.437421], [5.244022, 0.836118, 12.433605], [4.674084, 4.196307, 12.385113], [1.69984, 0.354129, 12.424584], [3.704503, -1.192672, 12.621593], [8.198517, 4.700734, 12.398012], [4.474542, 5.959716, 10.727856], [6.42663, 4.511049, 10.721232], [3.488608, 0.532411, 10.770119], [5.427206, -0.929655, 10.72265], [4.94867, 2.520222, 10.660264], [3.717692, -1.174672, 8.966599], [8.131538, 4.720182, 8.969228], [5.195143, 0.779343, 8.965549], [4.692637, 4.247578, 8.967939], [1.764409, 0.297486, 8.96297], [5.41669, -0.938803, 7.21779], [7.398185, -2.41456, 7.263958], [4.468906, 5.959425, 7.212866], [6.414581, 4.487815, 7.206316], [3.474366, 0.521372, 7.201759], [4.660498, 4.181802, 5.545767], [1.703221, 0.345128, 5.527681], [3.698373, -1.195019, 5.320914], [8.186829, 4.696067, 5.53885], [5.228776, 0.822463, 5.524431]]}}, {"cell": "Σ5(100) twist boundary with one V", "site": "in place of one Ni, 0.1 Å from site 1, with like sites only 2.27 Å apart, 10 neighbours at 2.22–2.54 Å and the next at 3.02, -0.8 µB", "energy_from_the_grain_eV": -0.101, "dft_version": "0.2.0", "k_mesh": [4, 4, 2], "energy_eV": -581591.4212006545, "stress_GPa": [[1.681, 0.0409, -0.104], [0.0409, 1.6486, 0.0521], [-0.104, 0.0521, 0.0321]], "total_site_moment_bohr_magnetons": 77.52, "start_made_by": "relaxation in the learned potential PET-OMat", "start_angstrom": {"symbols": ["Ni", "Ni", "Ni", "Ni", "Ni", "Ni", "Ni", "Ni", "Ni", "Ni", "Ni", "Ni", "Ni", "Ni", "Ni", "Ni", "Ni", "Ni", "Ni", "Ni", "Ni", "Ni", "Ni", "Ni", "Ni", "Ni", "V", "Ni", "Ni", "Ni", "Ni", "Ni", "Ni", "Ni", "Ni", "Ni", "Ni", "Ni", "Ni", "Ni", "Ni", "Ni", "Ni", "Ni", "Ni", "Ni", "Ni", "Ni", "Ni", "Ni", "Ni", "Ni", "Ni", "Ni", "Ni", "Ni", "Ni", "Ni", "Ni", "Ni", "Ni", "Ni", "Ni", "Ni", "Ni", "Ni", "Ni", "Ni", "Ni", "Ni", "Ni", "Ni", "Ni", "Ni", "Ni", "Ni", "Ni", "Ni", "Ni", "Ni", "Ni", "Ni", "Ni", "Ni", "Ni", "Ni", "Ni", "Ni", "Ni", "Ni", "Ni", "Ni", "Ni", "Ni", "Ni", "Ni", "Ni", "Ni", "Ni", "Ni"], "cell": [[7.378801, -2.4596, 0.0], [2.4596, 7.378801, 0.0], [0.0, 0.0, 17.910358]], "positions": [[7.435907, 2.473454, 14.494706], [2.393363, 2.457982, 14.491964], [2.468364, 4.867681, 14.484332], [4.909838, 2.468999, 14.275411], [7.372141, 0.056438, 14.494904], [8.632924, 3.708071, 16.170788], [3.705024, 3.681986, 16.168105], [6.137069, 1.264482, 16.175761], [1.2225, 1.224652, 16.179547], [8.621507, 1.247064, 16.236263], [7.385391, -2.449497, 0.017244], [7.372355, 0.004689, 0.015136], [7.375078, 2.483629, 0.016463], [2.47328, 2.459058, 0.017607], [2.480665, 4.940902, 0.020778], [1.218168, 1.230921, 1.771005], [8.61437, 1.242043, 1.710654], [8.630142, 3.712208, 1.77374], [3.705806, 3.683725, 1.773728], [6.143229, 1.258649, 1.771429], [2.404798, 2.466826, 3.449592], [2.469065, 4.872933, 3.451647], [7.381898, -2.443915, 3.665108], [7.379855, 0.070846, 3.447508], [7.440757, 2.475236, 3.448858], [2.764509, 5.736015, 12.404694], [7.084689, -0.760485, 12.448328], [6.582454, 2.745819, 12.40876], [8.593447, 1.258484, 12.614712], [3.216171, 2.223826, 12.395795], [6.899754, 1.010184, 10.72838], [1.45205, 2.016997, 10.732938], [8.369535, 2.953938, 10.719526], [2.932511, 3.95743, 10.71853], [7.384769, -2.429971, 10.663036], [8.606496, 1.251386, 8.966858], [3.190774, 2.233094, 8.956622], [2.712642, 5.656805, 8.960241], [7.125896, -0.699113, 8.96793], [6.654145, 2.742915, 8.959138], [2.932535, 3.948959, 7.209229], [4.925255, 2.482848, 7.268791], [6.906146, 1.012611, 7.213277], [1.468976, 2.00778, 7.214028], [8.36925, 2.95587, 7.212243], [7.095291, -0.760135, 5.536983], [6.597778, 2.766147, 5.534058], [8.608782, 1.249378, 5.318792], [3.242155, 2.200608, 5.538664], [2.74312, 5.725281, 5.53562], [2.528605, 0.005412, 14.494823], [7.336737, 4.932094, 14.49604], [4.931238, -0.045115, 14.494732], [7.393285, -2.456732, 14.291662], [4.925874, 4.984741, 14.490773], [3.706439, 1.251952, 16.171931], [6.165314, -1.235306, 16.180399], [3.690124, 6.167522, 16.175919], [6.138743, 3.69099, 16.170273], [3.697308, -1.219656, 16.234029], [4.92187, 2.472799, 0.018749], [4.915165, 4.919218, 0.019137], [2.457997, 0.021829, 0.019098], [7.394793, 4.916398, 0.017092], [4.937052, 0.021911, 0.016188], [6.13866, 3.690094, 1.771868], [3.696145, -1.2177, 1.709795], [3.710489, 1.25241, 1.773165], [6.165158, -1.233565, 1.77051], [3.683061, 6.17636, 1.772295], [7.325872, 4.928014, 3.448056], [4.927727, -0.045518, 3.448957], [4.921957, 2.473613, 3.665732], [4.922872, 4.989868, 3.445809], [2.521294, 0.0141, 3.44767], [5.181269, 0.807596, 12.399031], [4.639916, 4.158993, 12.39798], [1.678397, 0.318539, 12.412525], [3.719184, -1.226127, 12.623091], [8.18308, 4.644628, 12.408385], [4.455879, 5.933178, 10.722105], [6.394477, 4.461624, 10.726418], [3.44428, 0.500999, 10.721421], [5.400443, -0.968478, 10.736854], [4.913941, 2.482593, 10.658194], [3.681127, -1.207807, 8.960663], [8.102504, 4.693187, 8.968869], [5.16847, 0.745877, 8.9669], [4.670858, 4.218957, 8.96506], [1.736264, 0.276229, 8.967549], [5.392776, -0.966183, 7.214316], [7.37858, -2.436293, 7.276232], [4.442557, 5.933004, 7.207606], [6.389319, 4.47401, 7.207156], [3.44981, 0.495187, 7.211144], [4.634424, 4.158954, 5.532011], [1.677514, 0.308929, 5.531762], [3.690721, -1.210422, 5.3187], [8.1634, 4.659811, 5.536026], [5.203096, 0.803369, 5.53359]]}, "relaxed_by_dft_angstrom": {"symbols": ["Ni", "Ni", "Ni", "Ni", "Ni", "Ni", "Ni", "Ni", "Ni", "Ni", "Ni", "Ni", "Ni", "Ni", "Ni", "Ni", "Ni", "Ni", "Ni", "Ni", "Ni", "Ni", "Ni", "Ni", "Ni", "Ni", "V", "Ni", "Ni", "Ni", "Ni", "Ni", "Ni", "Ni", "Ni", "Ni", "Ni", "Ni", "Ni", "Ni", "Ni", "Ni", "Ni", "Ni", "Ni", "Ni", "Ni", "Ni", "Ni", "Ni", "Ni", "Ni", "Ni", "Ni", "Ni", "Ni", "Ni", "Ni", "Ni", "Ni", "Ni", "Ni", "Ni", "Ni", "Ni", "Ni", "Ni", "Ni", "Ni", "Ni", "Ni", "Ni", "Ni", "Ni", "Ni", "Ni", "Ni", "Ni", "Ni", "Ni", "Ni", "Ni", "Ni", "Ni", "Ni", "Ni", "Ni", "Ni", "Ni", "Ni", "Ni", "Ni", "Ni", "Ni", "Ni", "Ni", "Ni", "Ni", "Ni", "Ni"], "cell": [[7.378801, -2.4596, 0.0], [2.4596, 7.378801, 0.0], [0.0, 0.0, 17.910358]], "positions": [[7.437803, 2.471761, 14.493142], [2.394598, 2.458561, 14.492213], [2.470297, 4.872236, 14.484665], [4.912811, 2.470699, 14.272968], [7.380706, 0.046527, 14.511041], [8.633575, 3.7039, 16.174008], [3.708429, 3.681676, 16.166395], [6.137886, 1.26633, 16.177889], [1.2299, 1.222037, 16.185359], [8.625316, 1.246273, 16.237806], [7.386982, -2.451761, 0.018345], [7.374245, 0.004095, 0.015553], [7.374964, 2.482084, 0.016439], [2.476732, 2.458154, 0.01759], [2.482533, 4.939841, 0.020035], [1.220015, 1.229531, 1.770089], [8.616555, 1.241175, 1.709303], [8.630903, 3.710842, 1.773765], [3.708346, 3.682883, 1.77304], [6.143877, 1.257522, 1.771228], [2.405611, 2.466105, 3.448902], [2.470343, 4.871953, 3.451611], [7.383358, -2.445325, 3.664225], [7.382446, 0.069245, 3.445309], [7.440506, 2.472571, 3.447819], [2.765885, 5.73788, 12.40431], [7.068582, -0.753729, 12.463012], [6.579434, 2.74645, 12.408919], [8.59835, 1.26825, 12.616379], [3.214786, 2.227956, 12.395436], [6.896875, 1.014708, 10.723807], [1.455007, 2.022296, 10.734535], [8.367169, 2.952171, 10.711683], [2.933361, 3.9597, 10.71584], [7.382489, -2.432313, 10.668303], [8.604987, 1.249795, 8.967796], [3.188707, 2.234391, 8.953755], [2.710866, 5.657737, 8.957845], [7.125405, -0.699327, 8.968301], [6.653073, 2.743737, 8.955581], [2.929262, 3.949672, 7.210023], [4.924258, 2.483341, 7.270288], [6.905884, 1.012597, 7.211792], [1.467043, 2.008134, 7.213438], [8.368259, 2.956753, 7.214197], [7.092368, -0.759131, 5.533597], [6.598286, 2.768545, 5.534093], [8.608452, 1.249712, 5.317805], [3.240607, 2.201448, 5.539113], [2.741199, 5.726261, 5.536018], [2.535545, 0.007457, 14.495614], [7.339231, 4.932277, 14.495867], [4.944667, -0.044909, 14.488985], [7.394402, -2.461703, 14.300259], [4.927488, 4.987099, 14.490931], [3.71077, 1.250844, 16.16989], [6.16669, -1.235918, 16.186167], [3.692471, 6.165951, 16.177768], [6.14206, 3.691198, 16.167985], [3.69995, -1.218167, 16.233143], [4.922862, 2.472734, 0.017304], [4.917298, 4.919022, 0.019109], [2.460962, 0.019145, 0.020517], [7.395067, 4.914612, 0.016489], [4.938, 0.020834, 0.017669], [6.1398, 3.688638, 1.772642], [3.697648, -1.218822, 1.711713], [3.712138, 1.251944, 1.774026], [6.166488, -1.235342, 1.770654], [3.68387, 6.175138, 1.773221], [7.326133, 4.924824, 3.449318], [4.93141, -0.048265, 3.45126], [4.92233, 2.473099, 3.665638], [4.924233, 4.990129, 3.446575], [2.524191, 0.014107, 3.449076], [5.163815, 0.815953, 12.388301], [4.63829, 4.161551, 12.397773], [1.685163, 0.316773, 12.41087], [3.719277, -1.225846, 12.623578], [8.173137, 4.62445, 12.400781], [4.452459, 5.932377, 10.718869], [6.390321, 4.462198, 10.721996], [3.435478, 0.50358, 10.716455], [5.388362, -0.968675, 10.734152], [4.913046, 2.483795, 10.653395], [3.676159, -1.206161, 8.957116], [8.101433, 4.695572, 8.970518], [5.165728, 0.745784, 8.968419], [4.669261, 4.220581, 8.964578], [1.731771, 0.27635, 8.969253], [5.391085, -0.964532, 7.215092], [7.37657, -2.433532, 7.276051], [4.440358, 5.934042, 7.206398], [6.389229, 4.473451, 7.208537], [3.448198, 0.496264, 7.2128], [4.632622, 4.159477, 5.532159], [1.676289, 0.309654, 5.531705], [3.691064, -1.209887, 5.320795], [8.162746, 4.660894, 5.537409], [5.201791, 0.80583, 5.534311]]}}, {"cell": "Σ5(100) twist boundary with one V", "site": "in place of one Ni, 0.0 Å from site 2, 12 neighbours at 2.53–2.56 Å and the next at 3.41, -1.2 µB", "energy_from_the_grain_eV": -0.091, "dft_version": "0.2.0", "k_mesh": [4, 4, 2], "energy_eV": -581591.409805196, "stress_GPa": [[1.627, -0.0, -0.0], [-0.0, 1.627, 0.0], [-0.0, 0.0, -0.135]], "total_site_moment_bohr_magnetons": 77.56, "start_made_by": "relaxation in the learned potential PET-OMat", "start_angstrom": {"symbols": ["Ni", "Ni", "Ni", "V", "Ni", "Ni", "Ni", "Ni", "Ni", "Ni", "Ni", "Ni", "Ni", "Ni", "Ni", "Ni", "Ni", "Ni", "Ni", "Ni", "Ni", "Ni", "Ni", "Ni", "Ni", "Ni", "Ni", "Ni", "Ni", "Ni", "Ni", "Ni", "Ni", "Ni", "Ni", "Ni", "Ni", "Ni", "Ni", "Ni", "Ni", "Ni", "Ni", "Ni", "Ni", "Ni", "Ni", "Ni", "Ni", "Ni", "Ni", "Ni", "Ni", "Ni", "Ni", "Ni", "Ni", "Ni", "Ni", "Ni", "Ni", "Ni", "Ni", "Ni", "Ni", "Ni", "Ni", "Ni", "Ni", "Ni", "Ni", "Ni", "Ni", "Ni", "Ni", "Ni", "Ni", "Ni", "Ni", "Ni", "Ni", "Ni", "Ni", "Ni", "Ni", "Ni", "Ni", "Ni", "Ni", "Ni", "Ni", "Ni", "Ni", "Ni", "Ni", "Ni", "Ni", "Ni", "Ni", "Ni"], "cell": [[7.378801, -2.4596, 0.0], [2.4596, 7.378801, 0.0], [0.0, 0.0, 17.910358]], "positions": [[7.437816, 2.470046, 14.502266], [2.405838, 2.48303, 14.502266], [2.490665, 4.872265, 14.48223], [4.921827, 2.476538, 14.299367], [7.352987, 0.080811, 14.48223], [8.632875, 3.714112, 16.169071], [3.70686, 3.690143, 16.178604], [6.136793, 1.262934, 16.178604], [1.210778, 1.238964, 16.169071], [8.611227, 1.246738, 16.234921], [7.381427, -2.442662, 0.018887], [7.37482, 0.00024, 0.025067], [7.374386, 2.489077, 0.019918], [2.469268, 2.464, 0.019918], [2.468835, 4.952836, 0.025067], [1.218927, 1.232261, 1.7785], [8.611227, 1.246738, 1.712625], [8.624725, 3.720816, 1.7785], [3.701964, 3.689988, 1.772255], [6.141689, 1.263088, 1.772255], [2.405596, 2.473526, 3.450318], [2.46539, 4.877882, 3.450323], [7.381427, -2.442662, 3.670931], [7.378262, 0.075195, 3.450323], [7.438057, 2.47955, 3.450318], [2.749073, 5.719655, 12.395396], [7.094581, -0.766579, 12.395396], [6.592647, 2.763916, 12.404796], [8.611227, 1.246738, 12.617967], [3.251008, 2.189161, 12.404796], [6.907174, 1.009146, 10.722146], [1.461888, 2.003517, 10.715105], [8.381766, 2.949559, 10.715105], [2.936479, 3.943931, 10.722146], [7.381427, -2.442662, 10.656596], [8.611227, 1.246738, 8.966779], [3.185658, 2.226774, 8.968315], [2.717108, 5.658847, 8.962989], [7.126546, -0.70577, 8.962989], [6.657994, 2.726302, 8.968315], [2.935611, 3.944937, 7.211851], [4.921827, 2.476538, 7.274516], [6.908042, 1.008139, 7.211851], [1.47237, 2.003255, 7.212852], [8.371283, 2.949821, 7.212852], [7.098279, -0.764817, 5.536563], [6.598736, 2.760236, 5.536098], [8.611227, 1.246738, 5.320131], [3.244919, 2.19284, 5.536098], [2.745375, 5.717893, 5.536563], [2.5261, 0.045377, 14.48223], [7.317554, 4.9077, 14.48223], [4.915336, -0.039451, 14.502266], [7.381427, -2.442662, 14.272804], [4.928319, 4.992527, 14.502266], [3.708223, 1.261572, 16.178604], [6.1594, -1.234511, 16.169071], [3.684254, 6.187587, 16.169071], [6.135431, 3.691505, 16.178604], [3.692027, -1.212862, 16.234921], [4.921827, 2.476538, 0.024401], [4.909288, 4.929097, 0.019918], [2.445528, 0.023546, 0.025067], [7.398126, 4.92953, 0.025067], [4.934364, 0.023979, 0.019918], [6.135277, 3.696401, 1.772255], [3.692027, -1.212862, 1.712625], [3.708378, 1.256676, 1.772255], [6.166103, -1.226361, 1.7785], [3.67755, 6.179438, 1.7785], [7.323171, 4.932975, 3.450323], [4.92484, -0.039692, 3.450318], [4.921827, 2.476538, 3.665661], [4.918815, 4.992769, 3.450318], [2.520483, 0.020102, 3.450323], [5.209205, 0.80572, 12.404796], [4.634449, 4.147357, 12.404796], [1.678709, 0.303785, 12.395396], [3.692027, -1.212862, 12.617967], [8.164944, 4.649292, 12.395396], [4.448807, 5.936478, 10.715105], [6.389219, 4.461885, 10.722146], [3.454433, 0.491191, 10.722146], [5.394848, -0.983401, 10.715105], [4.921827, 2.476538, 10.65902], [3.692027, -1.212862, 8.966779], [8.104137, 4.681258, 8.962989], [5.171591, 0.740371, 8.968315], [4.672063, 4.212706, 8.968315], [1.739518, 0.271818, 8.962989], [5.39511, -0.972918, 7.212852], [7.381427, -2.442662, 7.272067], [4.448545, 5.925995, 7.212852], [6.390226, 4.462753, 7.211851], [3.453427, 0.490323, 7.211851], [4.638129, 4.153446, 5.536098], [1.680471, 0.300087, 5.536563], [3.692027, -1.212862, 5.320131], [8.163182, 4.652989, 5.536563], [5.205525, 0.79963, 5.536098]]}, "relaxed_by_dft_angstrom": {"symbols": ["Ni", "Ni", "Ni", "V", "Ni", "Ni", "Ni", "Ni", "Ni", "Ni", "Ni", "Ni", "Ni", "Ni", "Ni", "Ni", "Ni", "Ni", "Ni", "Ni", "Ni", "Ni", "Ni", "Ni", "Ni", "Ni", "Ni", "Ni", "Ni", "Ni", "Ni", "Ni", "Ni", "Ni", "Ni", "Ni", "Ni", "Ni", "Ni", "Ni", "Ni", "Ni", "Ni", "Ni", "Ni", "Ni", "Ni", "Ni", "Ni", "Ni", "Ni", "Ni", "Ni", "Ni", "Ni", "Ni", "Ni", "Ni", "Ni", "Ni", "Ni", "Ni", "Ni", "Ni", "Ni", "Ni", "Ni", "Ni", "Ni", "Ni", "Ni", "Ni", "Ni", "Ni", "Ni", "Ni", "Ni", "Ni", "Ni", "Ni", "Ni", "Ni", "Ni", "Ni", "Ni", "Ni", "Ni", "Ni", "Ni", "Ni", "Ni", "Ni", "Ni", "Ni", "Ni", "Ni", "Ni", "Ni", "Ni", "Ni"], "cell": [[7.378801, -2.4596, 0.0], [2.4596, 7.378801, 0.0], [0.0, 0.0, 17.910358]], "positions": [[7.445238, 2.470518, 14.500629], [2.398416, 2.482558, 14.500629], [2.496529, 4.872203, 14.484357], [4.921827, 2.476538, 14.299228], [7.347125, 0.080874, 14.484357], [8.633427, 3.716588, 16.171782], [3.703084, 3.696766, 16.185326], [6.14057, 1.256311, 16.185326], [1.210226, 1.236488, 16.171782], [8.611227, 1.246738, 16.236055], [7.381427, -2.442662, 0.019311], [7.375322, 0.00033, 0.027715], [7.374664, 2.489197, 0.02046], [2.46899, 2.463879, 0.02046], [2.468331, 4.952746, 0.027715], [1.218858, 1.232698, 1.777451], [8.611227, 1.246738, 1.712017], [8.624795, 3.720378, 1.777451], [3.701883, 3.68921, 1.774216], [6.141771, 1.263867, 1.774216], [2.404288, 2.472815, 3.45146], [2.465349, 4.87752, 3.450131], [7.381427, -2.442662, 3.670017], [7.378305, 0.075556, 3.450131], [7.439366, 2.480261, 3.45146], [2.74229, 5.717197, 12.395671], [7.101363, -0.76412, 12.395671], [6.598502, 2.761087, 12.394327], [8.611227, 1.246738, 12.620372], [3.245152, 2.19199, 12.394327], [6.909451, 1.006188, 10.719185], [1.461579, 2.001501, 10.713748], [8.382075, 2.951575, 10.713748], [2.934203, 3.946888, 10.719185], [7.381427, -2.442662, 10.657829], [8.611227, 1.246738, 8.966555], [3.185049, 2.226905, 8.967987], [2.715271, 5.658676, 8.962593], [7.128382, -0.705599, 8.962593], [6.658605, 2.726171, 8.967987], [2.93535, 3.945523, 7.211315], [4.921827, 2.476538, 7.274477], [6.908304, 1.007554, 7.211315], [1.472275, 2.003404, 7.212143], [8.371379, 2.949672, 7.212143], [7.097351, -0.764575, 5.536019], [6.598357, 2.760447, 5.536238], [8.611227, 1.246738, 5.320227], [3.245297, 2.192629, 5.536238], [2.746302, 5.717652, 5.536019], [2.526162, 0.05124, 14.484357], [7.317491, 4.901836, 14.484357], [4.915807, -0.046873, 14.500629], [7.381427, -2.442662, 14.272947], [4.927847, 4.999949, 14.500629], [3.701599, 1.257796, 16.185326], [6.161877, -1.235062, 16.171782], [3.681777, 6.188139, 16.171782], [6.142054, 3.695281, 16.185326], [3.692027, -1.212862, 16.236055], [4.921827, 2.476538, 0.026344], [4.909168, 4.929375, 0.02046], [2.445619, 0.023043, 0.027715], [7.398035, 4.930034, 0.027715], [4.934486, 0.023701, 0.02046], [6.134498, 3.696482, 1.774216], [3.692027, -1.212862, 1.712017], [3.709155, 1.256594, 1.774216], [6.165667, -1.22643, 1.777451], [3.677987, 6.179507, 1.777451], [7.322809, 4.933016, 3.450131], [4.92555, -0.041001, 3.45146], [4.921827, 2.476538, 3.666858], [4.918104, 4.994077, 3.45146], [2.520845, 0.02006, 3.450131], [5.206375, 0.799864, 12.394327], [4.637278, 4.153213, 12.394327], [1.681168, 0.297002, 12.395671], [3.692027, -1.212862, 12.620372], [8.162485, 4.656075, 12.395671], [4.44679, 5.936786, 10.713748], [6.392177, 4.464162, 10.719185], [3.451477, 0.488914, 10.719185], [5.396864, -0.98371, 10.713748], [4.921827, 2.476538, 10.657213], [3.692027, -1.212862, 8.966555], [8.103964, 4.683094, 8.962593], [5.17146, 0.73976, 8.967987], [4.672194, 4.213316, 8.967987], [1.739689, 0.269983, 8.962593], [5.394961, -0.973013, 7.212143], [7.381427, -2.442662, 7.272053], [4.448693, 5.92609, 7.212143], [6.390811, 4.463015, 7.211315], [3.452842, 0.490061, 7.211315], [4.637918, 4.153068, 5.536238], [1.680713, 0.301014, 5.536019], [3.692027, -1.212862, 5.320227], [8.16294, 4.652063, 5.536019], [5.205736, 0.800008, 5.536238]]}}], "run_times": ["r²SCAN equation of state in the DFT code (1 atoms): 30 s on 16 vCPUs (AMD EPYC).", "vibrations with the learned potential PET-OMat (108 atoms): 71 s on 16 vCPUs (AMD EPYC).", "search for sites, and vibrations, with the learned potential PET-OMat, 4 runs (88 to 108 atoms): 63 to 259 s each on 16 vCPUs (AMD EPYC, Intel Xeon).", "r²SCAN relaxation, 4 runs (100 to 108 atoms): 260 to 1,268 s each on 16 vCPUs (AMD EPYC).", "search for the boundary's structure with the learned potential PET-OMat, 3 runs (88 to 100 atoms): 43 to 80 s each on 16 vCPUs (AMD EPYC, Intel Xeon).", "r²SCAN relaxation, 10 runs (88 to 100 atoms): 182 to 3,240 s each on 60 vCPUs (AMD EPYC, Intel Xeon)."]}